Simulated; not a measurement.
{"series": "XPS shifts: single H atoms in oxygen vacancies in amorphous In–Ga–Zn oxide (In:Ga:Zn = 1:3:2)", "what_changes": "the site", "about": "These values are gathered from the members' own records, and the series may have further members that aren't given here. A pair of members is compared in the methods that have both. The methods disagree on it if two put it in opposite orders, each by more than any stated margin, and it's otherwise too close to tell if one is within that margin. Signs are counted likewise. A percentage is null where the mean size is within the margin. Agreement between methods doesn't show that they're right.", "quantities": [{"quantity": "the change from the perfect film in the mean initial-state shift of the O within 4 Å of the defect at charge −1 (with two electrons trapped on metals), in eV", "methods_and_checks": ["Plane-wave PAW DFT in VASP 6.6.1, with the potentials In_d, Ga_d_GW, Zn, O and H, at 450 eV, in a periodic amorphous cell of about 72 metal atoms, made self-consistent at the one k-point (¼, ¼, ¼). Each run begins with a rough one in PBEsol, which in a charged cell gives a BRMIX warning, as it starts from neutral atoms. Every run is a single point at a structure that r²SCAN relaxed in our DFT code, in a cell that a learned potential had quenched. A defect's structure is a minimum from a search about one site. It needn't be the lowest there, nor its charge the stable one. The cell has one defect for about 100 O, and a uniform background cancels any charge. Its O are matched to the perfect film's by the least movement, which also names any vacant site, and a distance from the defect is from the nearest of that site and its H. r²SCAN and LAK are meta-GGAs, and HSE06 is a screened hybrid. A shift is a core electron's binding energy, as XPS sees it, less its element's mean in the perfect cell. An initial-state shift has no hole, and is that of the depth of r²SCAN's 1s level, for the metals too. A shift with the hole comes from the cost in total energy of taking an electron from one atom's O 1s, In 3d, Ga 2p or Zn 2p shell and out of the cell, while the valence electrons relax, without spin, and the atoms and the other core electrons are held. That cost less the 1s level's depth is set against its mean over eight O, or two atoms of that metal, drawn at random from the perfect cell, and the difference is added to the initial-state shift. A defect's cell is aligned with the perfect one on the levels of the half of the atoms that lie furthest from the defect. The atoms described are any hydroxyl's O, the nearest metal to any H on metal and, where electrons are trapped, the nearby metal or pair of metals whose spheres gain most s electrons in r²SCAN. Beside an H, those must also match the metals that hold the electrons in our DFT code. If that leaves no O or no metal, the most changed one is added, which is that within 4 Å whose 1s level the defect moves most, up or down. In, Ga and Zn count as bonded to O within 2.65, 2.35 and 2.5 Å, and to H within 2.45, 2.2 and 2.25, and H to O within 1.3. An initial-state shift can have the wrong sign beside a defect: in our first 450 or so defects, r²SCAN's hole added 0.4 to 1.0 eV at a hydroxyl, and took 0.3 to 1.0 eV from a metal with trapped electrons, 0.2 ± 0.1 from a hydride's metal and 0.1 ± 0.2 from an O beside a vacancy. Beside a charged defect that was alone, with no free carriers, the shifts would be roughly 0.2 eV higher for each positive charge and lower for each negative one, which can be 100% of them, and that isn't added. The few drawn atoms leave the zero of the shifts with a hole unsure by about 0.04 eV, or 8% of a shift of 0.5 eV. In five defects' cells, a cutoff of 600 eV or four k-points moved r²SCAN's shifts by at most 0.01 eV, or 2% of their mean size. Between gases, such shifts were within about 5% of those of PySCF with all electrons, though each metal had only two or three gases. No larger cell was tried, and no second code has repeated a film. Against hydroxyls' measured O 1s shifts in eight crystalline hydroxides and oxyhydroxides, r²SCAN's were 14% (0.16 eV) off on average, mostly too small, which passes our bar of 25%. LAK's and HSE06's were 12% off. In amorphous InGaZnO₄, ZnGa₂O₄ and ZnAl₂O₄, seven separations of O 1s from a metal's line, less the same in that metal's own oxide, were 92% (0.23 eV) off in r²SCAN, which misses that bar, though the sources themselves scatter by 0.1 to 0.3 eV. The shifts of metal–metal bonds in GaSe and InSe had the right sign and were 33% too small, but are too few for a test. No shift at a vacancy or a hydride was checked."], "members": [{"member": "cell 1, site 116", "note": "Its form leaves a lasting rearrangement of the film. Its form is of a sort that in HSE06 is almost never as stable as charge +1, except in Ga-rich films with no In.", "r²SCAN": -0.12}, {"member": "cell 1, site 145", "note": "Its form lies over another that a wider search found at its site. Its form is of a sort that in HSE06 is almost never as stable as charge +1, except in Ga-rich films with no In.", "r²SCAN": -0.13}, {"member": "cell 1, site 87", "note": "Its form lies over another that a wider search found at its site. Its form is of a sort that in HSE06 is almost never as stable as charge +1, except in Ga-rich films with no In.", "r²SCAN": 0.01}, {"member": "cell 1, site 87, from a later search", "note": "Its form is of a sort that in HSE06 is almost never as stable as charge +1, except in Ga-rich films with no In.", "r²SCAN": -0.07}, {"member": "cell 2, site 142", "note": "Its form is of a sort that in HSE06 is almost never as stable as charge +1, except in Ga-rich films with no In.", "r²SCAN": -0.27}, {"member": "cell 2, site 167", "note": "Its form leaves a lasting rearrangement of the film. Its form is of a sort that in HSE06 is almost never as stable as charge +1, except in Ga-rich films with no In.", "r²SCAN": -0.04}, {"member": "cell 2, site 85", "note": "Its form is shallow in r²SCAN, and may ionise in a larger cell. Its form lies over another that a wider search found at its site. Its form is of a sort that in HSE06 is almost never as stable as charge +1, except in Ga-rich films with no In.", "r²SCAN": -0.1}, {"member": "cell 3, site 119", "note": "Its form is of a sort that in HSE06 is almost never as stable as charge +1, except in Ga-rich films with no In. Its form relaxes to another structure in HSE06.", "r²SCAN": -0.07}, {"member": "cell 3, site 142", "note": "Its form is shallow in r²SCAN, and may ionise in a larger cell. Its form lies over another that a wider search found at its site. Its form is of a sort that in HSE06 is almost never as stable as charge +1, except in Ga-rich films with no In.", "r²SCAN": 0.09}, {"member": "cell 3, site 156", "note": "Its form is of a sort that in HSE06 is almost never as stable as charge +1, except in Ga-rich films with no In.", "r²SCAN": -0.14}, {"member": "cell 4, site 126", "note": "Its form is shallow in r²SCAN, and may ionise in a larger cell. Its form is of a sort that in HSE06 is almost never as stable as charge +1, except in Ga-rich films with no In.", "r²SCAN": -0.38}, {"member": "cell 4, site 145", "note": "Its form is shallow in r²SCAN, and may ionise in a larger cell. Its form is of a sort that in HSE06 is almost never as stable as charge +1, except in Ga-rich films with no In.", "r²SCAN": -0.08}, {"member": "cell 4, site 157", "note": "Its form is of a sort that in HSE06 is almost never as stable as charge +1, except in Ga-rich films with no In.", "r²SCAN": -0.22}, {"member": "cell 5, site 123", "note": "Its form leaves a lasting rearrangement of the film. Its form is of a sort that in HSE06 is almost never as stable as charge +1, except in Ga-rich films with no In.", "r²SCAN": -0.23}, {"member": "cell 5, site 165", "note": "Its form leaves a lasting rearrangement of the film. Its form is of a sort that in HSE06 is almost never as stable as charge +1, except in Ga-rich films with no In.", "r²SCAN": 0.03}, {"member": "cell 5, site 78", "note": "Its form is shallow in r²SCAN, and may ionise in a larger cell. Its form is of a sort that in HSE06 is almost never as stable as charge +1, except in Ga-rich films with no In.", "r²SCAN": -0.16}, {"member": "cell 6, site 122", "note": "Its form is of a sort that in HSE06 is almost never as stable as charge +1, except in Ga-rich films with no In.", "r²SCAN": -0.03}, {"member": "cell 6, site 134", "note": "Its form is shallow in r²SCAN, and may ionise in a larger cell. Its form is of a sort that in HSE06 is almost never as stable as charge +1, except in Ga-rich films with no In.", "r²SCAN": -0.18}, {"member": "cell 6, site 142", "note": "Its form is of a sort that in HSE06 is almost never as stable as charge +1, except in Ga-rich films with no In.", "r²SCAN": -0.17}, {"member": "cell 7, site 104", "note": "Its form lies over another that a wider search found at its site. Its form is of a sort that in HSE06 is almost never as stable as charge +1, except in Ga-rich films with no In.", "r²SCAN": -0.08}, {"member": "cell 7, site 155", "note": "Its form is shallow in r²SCAN, and may ionise in a larger cell. Its form leaves a lasting rearrangement of the film. Its form lies over another that a wider search found at its site. Its form is of a sort that in HSE06 is almost never as stable as charge +1, except in Ga-rich films with no In.", "r²SCAN": -0.04}, {"member": "cell 7, site 80", "note": "Its form is of a sort that in HSE06 is almost never as stable as charge +1, except in Ga-rich films with no In.", "r²SCAN": 0.01}, {"member": "cell 8, site 108", "note": "Its form lies over another that a wider search found at its site. Its form is of a sort that in HSE06 is almost never as stable as charge +1, except in Ga-rich films with no In.", "r²SCAN": -0.04}, {"member": "cell 8, site 108, from a later search", "note": "Its form is of a sort that in HSE06 is almost never as stable as charge +1, except in Ga-rich films with no In.", "r²SCAN": -0.16}, {"member": "cell 8, site 142", "note": "Its form is of a sort that in HSE06 is almost never as stable as charge +1, except in Ga-rich films with no In.", "r²SCAN": -0.22}, {"member": "cell 8, site 146", "note": "Its form is shallow in r²SCAN, and may ionise in a larger cell. Its form lies over another that a wider search found at its site. Its form is of a sort that in HSE06 is almost never as stable as charge +1, except in Ga-rich films with no In.", "r²SCAN": -0.15}]}, {"quantity": "the change from the perfect film in the number of the cell's O with an initial-state shift of over +0.8 eV at charge −1 (with two electrons trapped on metals)", "methods_and_checks": ["Plane-wave PAW DFT in VASP 6.6.1, with the potentials In_d, Ga_d_GW, Zn, O and H, at 450 eV, in a periodic amorphous cell of about 72 metal atoms, made self-consistent at the one k-point (¼, ¼, ¼). Each run begins with a rough one in PBEsol, which in a charged cell gives a BRMIX warning, as it starts from neutral atoms. Every run is a single point at a structure that r²SCAN relaxed in our DFT code, in a cell that a learned potential had quenched. A defect's structure is a minimum from a search about one site. It needn't be the lowest there, nor its charge the stable one. The cell has one defect for about 100 O, and a uniform background cancels any charge. Its O are matched to the perfect film's by the least movement, which also names any vacant site, and a distance from the defect is from the nearest of that site and its H. r²SCAN and LAK are meta-GGAs, and HSE06 is a screened hybrid. A shift is a core electron's binding energy, as XPS sees it, less its element's mean in the perfect cell. An initial-state shift has no hole, and is that of the depth of r²SCAN's 1s level, for the metals too. A shift with the hole comes from the cost in total energy of taking an electron from one atom's O 1s, In 3d, Ga 2p or Zn 2p shell and out of the cell, while the valence electrons relax, without spin, and the atoms and the other core electrons are held. That cost less the 1s level's depth is set against its mean over eight O, or two atoms of that metal, drawn at random from the perfect cell, and the difference is added to the initial-state shift. A defect's cell is aligned with the perfect one on the levels of the half of the atoms that lie furthest from the defect. The atoms described are any hydroxyl's O, the nearest metal to any H on metal and, where electrons are trapped, the nearby metal or pair of metals whose spheres gain most s electrons in r²SCAN. Beside an H, those must also match the metals that hold the electrons in our DFT code. If that leaves no O or no metal, the most changed one is added, which is that within 4 Å whose 1s level the defect moves most, up or down. In, Ga and Zn count as bonded to O within 2.65, 2.35 and 2.5 Å, and to H within 2.45, 2.2 and 2.25, and H to O within 1.3. An initial-state shift can have the wrong sign beside a defect: in our first 450 or so defects, r²SCAN's hole added 0.4 to 1.0 eV at a hydroxyl, and took 0.3 to 1.0 eV from a metal with trapped electrons, 0.2 ± 0.1 from a hydride's metal and 0.1 ± 0.2 from an O beside a vacancy. Beside a charged defect that was alone, with no free carriers, the shifts would be roughly 0.2 eV higher for each positive charge and lower for each negative one, which can be 100% of them, and that isn't added. The few drawn atoms leave the zero of the shifts with a hole unsure by about 0.04 eV, or 8% of a shift of 0.5 eV. In five defects' cells, a cutoff of 600 eV or four k-points moved r²SCAN's shifts by at most 0.01 eV, or 2% of their mean size. Between gases, such shifts were within about 5% of those of PySCF with all electrons, though each metal had only two or three gases. No larger cell was tried, and no second code has repeated a film. Against hydroxyls' measured O 1s shifts in eight crystalline hydroxides and oxyhydroxides, r²SCAN's were 14% (0.16 eV) off on average, mostly too small, which passes our bar of 25%. LAK's and HSE06's were 12% off. In amorphous InGaZnO₄, ZnGa₂O₄ and ZnAl₂O₄, seven separations of O 1s from a metal's line, less the same in that metal's own oxide, were 92% (0.23 eV) off in r²SCAN, which misses that bar, though the sources themselves scatter by 0.1 to 0.3 eV. The shifts of metal–metal bonds in GaSe and InSe had the right sign and were 33% too small, but are too few for a test. No shift at a vacancy or a hydride was checked."], "members": [{"member": "cell 1, site 116", "note": "Its form leaves a lasting rearrangement of the film. Its form is of a sort that in HSE06 is almost never as stable as charge +1, except in Ga-rich films with no In.", "r²SCAN": 2.0}, {"member": "cell 1, site 145", "note": "Its form lies over another that a wider search found at its site. Its form is of a sort that in HSE06 is almost never as stable as charge +1, except in Ga-rich films with no In.", "r²SCAN": 2.0}, {"member": "cell 1, site 87", "note": "Its form lies over another that a wider search found at its site. Its form is of a sort that in HSE06 is almost never as stable as charge +1, except in Ga-rich films with no In.", "r²SCAN": 2.0}, {"member": "cell 1, site 87, from a later search", "note": "Its form is of a sort that in HSE06 is almost never as stable as charge +1, except in Ga-rich films with no In.", "r²SCAN": 2.0}, {"member": "cell 2, site 142", "note": "Its form is of a sort that in HSE06 is almost never as stable as charge +1, except in Ga-rich films with no In.", "r²SCAN": -1.0}, {"member": "cell 2, site 167", "note": "Its form leaves a lasting rearrangement of the film. Its form is of a sort that in HSE06 is almost never as stable as charge +1, except in Ga-rich films with no In.", "r²SCAN": 2.0}, {"member": "cell 2, site 85", "note": "Its form is shallow in r²SCAN, and may ionise in a larger cell. Its form lies over another that a wider search found at its site. Its form is of a sort that in HSE06 is almost never as stable as charge +1, except in Ga-rich films with no In.", "r²SCAN": -1.0}, {"member": "cell 3, site 119", "note": "Its form is of a sort that in HSE06 is almost never as stable as charge +1, except in Ga-rich films with no In. Its form relaxes to another structure in HSE06.", "r²SCAN": 0.0}, {"member": "cell 3, site 142", "note": "Its form is shallow in r²SCAN, and may ionise in a larger cell. Its form lies over another that a wider search found at its site. Its form is of a sort that in HSE06 is almost never as stable as charge +1, except in Ga-rich films with no In.", "r²SCAN": 0.0}, {"member": "cell 3, site 156", "note": "Its form is of a sort that in HSE06 is almost never as stable as charge +1, except in Ga-rich films with no In.", "r²SCAN": -1.0}, {"member": "cell 4, site 126", "note": "Its form is shallow in r²SCAN, and may ionise in a larger cell. Its form is of a sort that in HSE06 is almost never as stable as charge +1, except in Ga-rich films with no In.", "r²SCAN": 1.0}, {"member": "cell 4, site 145", "note": "Its form is shallow in r²SCAN, and may ionise in a larger cell. Its form is of a sort that in HSE06 is almost never as stable as charge +1, except in Ga-rich films with no In.", "r²SCAN": -1.0}, {"member": "cell 4, site 157", "note": "Its form is of a sort that in HSE06 is almost never as stable as charge +1, except in Ga-rich films with no In.", "r²SCAN": 0.0}, {"member": "cell 5, site 123", "note": "Its form leaves a lasting rearrangement of the film. Its form is of a sort that in HSE06 is almost never as stable as charge +1, except in Ga-rich films with no In.", "r²SCAN": 0.0}, {"member": "cell 5, site 165", "note": "Its form leaves a lasting rearrangement of the film. Its form is of a sort that in HSE06 is almost never as stable as charge +1, except in Ga-rich films with no In.", "r²SCAN": 1.0}, {"member": "cell 5, site 78", "note": "Its form is shallow in r²SCAN, and may ionise in a larger cell. Its form is of a sort that in HSE06 is almost never as stable as charge +1, except in Ga-rich films with no In.", "r²SCAN": -2.0}, {"member": "cell 6, site 122", "note": "Its form is of a sort that in HSE06 is almost never as stable as charge +1, except in Ga-rich films with no In.", "r²SCAN": -1.0}, {"member": "cell 6, site 134", "note": "Its form is shallow in r²SCAN, and may ionise in a larger cell. Its form is of a sort that in HSE06 is almost never as stable as charge +1, except in Ga-rich films with no In.", "r²SCAN": 0.0}, {"member": "cell 6, site 142", "note": "Its form is of a sort that in HSE06 is almost never as stable as charge +1, except in Ga-rich films with no In.", "r²SCAN": 0.0}, {"member": "cell 7, site 104", "note": "Its form lies over another that a wider search found at its site. Its form is of a sort that in HSE06 is almost never as stable as charge +1, except in Ga-rich films with no In.", "r²SCAN": -1.0}, {"member": "cell 7, site 155", "note": "Its form is shallow in r²SCAN, and may ionise in a larger cell. Its form leaves a lasting rearrangement of the film. Its form lies over another that a wider search found at its site. Its form is of a sort that in HSE06 is almost never as stable as charge +1, except in Ga-rich films with no In.", "r²SCAN": -1.0}, {"member": "cell 7, site 80", "note": "Its form is of a sort that in HSE06 is almost never as stable as charge +1, except in Ga-rich films with no In.", "r²SCAN": 1.0}, {"member": "cell 8, site 108", "note": "Its form lies over another that a wider search found at its site. Its form is of a sort that in HSE06 is almost never as stable as charge +1, except in Ga-rich films with no In.", "r²SCAN": 0.0}, {"member": "cell 8, site 108, from a later search", "note": "Its form is of a sort that in HSE06 is almost never as stable as charge +1, except in Ga-rich films with no In.", "r²SCAN": -1.0}, {"member": "cell 8, site 142", "note": "Its form is of a sort that in HSE06 is almost never as stable as charge +1, except in Ga-rich films with no In.", "r²SCAN": 1.0}, {"member": "cell 8, site 146", "note": "Its form is shallow in r²SCAN, and may ionise in a larger cell. Its form lies over another that a wider search found at its site. Its form is of a sort that in HSE06 is almost never as stable as charge +1, except in Ga-rich films with no In.", "r²SCAN": 0.0}]}, {"quantity": "the change from the perfect film in the mean initial-state shift of the O within 4 Å of the defect at charge +1, in eV", "methods_and_checks": ["Plane-wave PAW DFT in VASP 6.6.1, with the potentials In_d, Ga_d_GW, Zn, O and H, at 450 eV, in a periodic amorphous cell of about 72 metal atoms, made self-consistent at the one k-point (¼, ¼, ¼). Each run begins with a rough one in PBEsol, which in a charged cell gives a BRMIX warning, as it starts from neutral atoms. Every run is a single point at a structure that r²SCAN relaxed in our DFT code, in a cell that a learned potential had quenched. A defect's structure is a minimum from a search about one site. It needn't be the lowest there, nor its charge the stable one. The cell has one defect for about 100 O, and a uniform background cancels any charge. Its O are matched to the perfect film's by the least movement, which also names any vacant site, and a distance from the defect is from the nearest of that site and its H. r²SCAN and LAK are meta-GGAs, and HSE06 is a screened hybrid. A shift is a core electron's binding energy, as XPS sees it, less its element's mean in the perfect cell. An initial-state shift has no hole, and is that of the depth of r²SCAN's 1s level, for the metals too. A shift with the hole comes from the cost in total energy of taking an electron from one atom's O 1s, In 3d, Ga 2p or Zn 2p shell and out of the cell, while the valence electrons relax, without spin, and the atoms and the other core electrons are held. That cost less the 1s level's depth is set against its mean over eight O, or two atoms of that metal, drawn at random from the perfect cell, and the difference is added to the initial-state shift. A defect's cell is aligned with the perfect one on the levels of the half of the atoms that lie furthest from the defect. The atoms described are any hydroxyl's O, the nearest metal to any H on metal and, where electrons are trapped, the nearby metal or pair of metals whose spheres gain most s electrons in r²SCAN. Beside an H, those must also match the metals that hold the electrons in our DFT code. If that leaves no O or no metal, the most changed one is added, which is that within 4 Å whose 1s level the defect moves most, up or down. In, Ga and Zn count as bonded to O within 2.65, 2.35 and 2.5 Å, and to H within 2.45, 2.2 and 2.25, and H to O within 1.3. An initial-state shift can have the wrong sign beside a defect: in our first 450 or so defects, r²SCAN's hole added 0.4 to 1.0 eV at a hydroxyl, and took 0.3 to 1.0 eV from a metal with trapped electrons, 0.2 ± 0.1 from a hydride's metal and 0.1 ± 0.2 from an O beside a vacancy. Beside a charged defect that was alone, with no free carriers, the shifts would be roughly 0.2 eV higher for each positive charge and lower for each negative one, which can be 100% of them, and that isn't added. The few drawn atoms leave the zero of the shifts with a hole unsure by about 0.04 eV, or 8% of a shift of 0.5 eV. In five defects' cells, a cutoff of 600 eV or four k-points moved r²SCAN's shifts by at most 0.01 eV, or 2% of their mean size. Between gases, such shifts were within about 5% of those of PySCF with all electrons, though each metal had only two or three gases. No larger cell was tried, and no second code has repeated a film. Against hydroxyls' measured O 1s shifts in eight crystalline hydroxides and oxyhydroxides, r²SCAN's were 14% (0.16 eV) off on average, mostly too small, which passes our bar of 25%. LAK's and HSE06's were 12% off. In amorphous InGaZnO₄, ZnGa₂O₄ and ZnAl₂O₄, seven separations of O 1s from a metal's line, less the same in that metal's own oxide, were 92% (0.23 eV) off in r²SCAN, which misses that bar, though the sources themselves scatter by 0.1 to 0.3 eV. The shifts of metal–metal bonds in GaSe and InSe had the right sign and were 33% too small, but are too few for a test. No shift at a vacancy or a hydride was checked."], "members": [{"member": "cell 1, site 116", "r²SCAN": 0.13}, {"member": "cell 1, site 145", "note": "Its form lies over another that a wider search found at its site.", "r²SCAN": -0.02}, {"member": "cell 1, site 87", "r²SCAN": 0.21}, {"member": "cell 2, site 142", "r²SCAN": 0.13}, {"member": "cell 2, site 167", "r²SCAN": 0.07}, {"member": "cell 2, site 85", "r²SCAN": 0.23}, {"member": "cell 3, site 119", "r²SCAN": 0.17}, {"member": "cell 3, site 142", "note": "Its form lies over another that a wider search found at its site.", "r²SCAN": 0.13}, {"member": "cell 3, site 156", "r²SCAN": 0.27}, {"member": "cell 4, site 126", "r²SCAN": -0.03}, {"member": "cell 4, site 145", "r²SCAN": 0.27}, {"member": "cell 4, site 157", "r²SCAN": 0.13}, {"member": "cell 5, site 123", "r²SCAN": -0.08}, {"member": "cell 5, site 165", "r²SCAN": 0.3}, {"member": "cell 5, site 78", "r²SCAN": 0.19}, {"member": "cell 6, site 122", "r²SCAN": 0.11}, {"member": "cell 6, site 134", "r²SCAN": 0.08}, {"member": "cell 6, site 142", "note": "Its form leaves a lasting rearrangement of the film.", "r²SCAN": -0.03}, {"member": "cell 7, site 104", "r²SCAN": 0.13}, {"member": "cell 7, site 155", "r²SCAN": 0.23}, {"member": "cell 7, site 80", "r²SCAN": 0.13}, {"member": "cell 8, site 108", "r²SCAN": 0.0}, {"member": "cell 8, site 142", "r²SCAN": -0.18}, {"member": "cell 8, site 146", "r²SCAN": 0.24}]}, {"quantity": "the change from the perfect film in the number of the cell's O with an initial-state shift of over +0.8 eV at charge +1", "methods_and_checks": ["Plane-wave PAW DFT in VASP 6.6.1, with the potentials In_d, Ga_d_GW, Zn, O and H, at 450 eV, in a periodic amorphous cell of about 72 metal atoms, made self-consistent at the one k-point (¼, ¼, ¼). Each run begins with a rough one in PBEsol, which in a charged cell gives a BRMIX warning, as it starts from neutral atoms. Every run is a single point at a structure that r²SCAN relaxed in our DFT code, in a cell that a learned potential had quenched. A defect's structure is a minimum from a search about one site. It needn't be the lowest there, nor its charge the stable one. The cell has one defect for about 100 O, and a uniform background cancels any charge. Its O are matched to the perfect film's by the least movement, which also names any vacant site, and a distance from the defect is from the nearest of that site and its H. r²SCAN and LAK are meta-GGAs, and HSE06 is a screened hybrid. A shift is a core electron's binding energy, as XPS sees it, less its element's mean in the perfect cell. An initial-state shift has no hole, and is that of the depth of r²SCAN's 1s level, for the metals too. A shift with the hole comes from the cost in total energy of taking an electron from one atom's O 1s, In 3d, Ga 2p or Zn 2p shell and out of the cell, while the valence electrons relax, without spin, and the atoms and the other core electrons are held. That cost less the 1s level's depth is set against its mean over eight O, or two atoms of that metal, drawn at random from the perfect cell, and the difference is added to the initial-state shift. A defect's cell is aligned with the perfect one on the levels of the half of the atoms that lie furthest from the defect. The atoms described are any hydroxyl's O, the nearest metal to any H on metal and, where electrons are trapped, the nearby metal or pair of metals whose spheres gain most s electrons in r²SCAN. Beside an H, those must also match the metals that hold the electrons in our DFT code. If that leaves no O or no metal, the most changed one is added, which is that within 4 Å whose 1s level the defect moves most, up or down. In, Ga and Zn count as bonded to O within 2.65, 2.35 and 2.5 Å, and to H within 2.45, 2.2 and 2.25, and H to O within 1.3. An initial-state shift can have the wrong sign beside a defect: in our first 450 or so defects, r²SCAN's hole added 0.4 to 1.0 eV at a hydroxyl, and took 0.3 to 1.0 eV from a metal with trapped electrons, 0.2 ± 0.1 from a hydride's metal and 0.1 ± 0.2 from an O beside a vacancy. Beside a charged defect that was alone, with no free carriers, the shifts would be roughly 0.2 eV higher for each positive charge and lower for each negative one, which can be 100% of them, and that isn't added. The few drawn atoms leave the zero of the shifts with a hole unsure by about 0.04 eV, or 8% of a shift of 0.5 eV. In five defects' cells, a cutoff of 600 eV or four k-points moved r²SCAN's shifts by at most 0.01 eV, or 2% of their mean size. Between gases, such shifts were within about 5% of those of PySCF with all electrons, though each metal had only two or three gases. No larger cell was tried, and no second code has repeated a film. Against hydroxyls' measured O 1s shifts in eight crystalline hydroxides and oxyhydroxides, r²SCAN's were 14% (0.16 eV) off on average, mostly too small, which passes our bar of 25%. LAK's and HSE06's were 12% off. In amorphous InGaZnO₄, ZnGa₂O₄ and ZnAl₂O₄, seven separations of O 1s from a metal's line, less the same in that metal's own oxide, were 92% (0.23 eV) off in r²SCAN, which misses that bar, though the sources themselves scatter by 0.1 to 0.3 eV. The shifts of metal–metal bonds in GaSe and InSe had the right sign and were 33% too small, but are too few for a test. No shift at a vacancy or a hydride was checked."], "members": [{"member": "cell 1, site 116", "r²SCAN": 4.0}, {"member": "cell 1, site 145", "note": "Its form lies over another that a wider search found at its site.", "r²SCAN": 0.0}, {"member": "cell 1, site 87", "r²SCAN": 0.0}, {"member": "cell 2, site 142", "r²SCAN": 2.0}, {"member": "cell 2, site 167", "r²SCAN": 1.0}, {"member": "cell 2, site 85", "r²SCAN": 0.0}, {"member": "cell 3, site 119", "r²SCAN": 1.0}, {"member": "cell 3, site 142", "note": "Its form lies over another that a wider search found at its site.", "r²SCAN": 1.0}, {"member": "cell 3, site 156", "r²SCAN": 2.0}, {"member": "cell 4, site 126", "r²SCAN": 1.0}, {"member": "cell 4, site 145", "r²SCAN": 2.0}, {"member": "cell 4, site 157", "r²SCAN": 1.0}, {"member": "cell 5, site 123", "r²SCAN": 1.0}, {"member": "cell 5, site 165", "r²SCAN": 0.0}, {"member": "cell 5, site 78", "r²SCAN": 2.0}, {"member": "cell 6, site 122", "r²SCAN": -1.0}, {"member": "cell 6, site 134", "r²SCAN": 0.0}, {"member": "cell 6, site 142", "note": "Its form leaves a lasting rearrangement of the film.", "r²SCAN": 0.0}, {"member": "cell 7, site 104", "r²SCAN": 1.0}, {"member": "cell 7, site 155", "r²SCAN": 1.0}, {"member": "cell 7, site 80", "r²SCAN": 1.0}, {"member": "cell 8, site 108", "r²SCAN": 0.0}, {"member": "cell 8, site 142", "r²SCAN": 0.0}, {"member": "cell 8, site 146", "r²SCAN": 0.0}]}, {"quantity": "the Ga 2p shift of a metal with a share of the trapped electrons at charge −1 (with two electrons trapped on metals), with the hole, in eV", "methods_and_checks": ["Plane-wave PAW DFT in VASP 6.6.1, with the potentials In_d, Ga_d_GW, Zn, O and H, at 450 eV, in a periodic amorphous cell of about 72 metal atoms, made self-consistent at the one k-point (¼, ¼, ¼). Each run begins with a rough one in PBEsol, which in a charged cell gives a BRMIX warning, as it starts from neutral atoms. Every run is a single point at a structure that r²SCAN relaxed in our DFT code, in a cell that a learned potential had quenched. A defect's structure is a minimum from a search about one site. It needn't be the lowest there, nor its charge the stable one. The cell has one defect for about 100 O, and a uniform background cancels any charge. Its O are matched to the perfect film's by the least movement, which also names any vacant site, and a distance from the defect is from the nearest of that site and its H. r²SCAN and LAK are meta-GGAs, and HSE06 is a screened hybrid. A shift is a core electron's binding energy, as XPS sees it, less its element's mean in the perfect cell. An initial-state shift has no hole, and is that of the depth of r²SCAN's 1s level, for the metals too. A shift with the hole comes from the cost in total energy of taking an electron from one atom's O 1s, In 3d, Ga 2p or Zn 2p shell and out of the cell, while the valence electrons relax, without spin, and the atoms and the other core electrons are held. That cost less the 1s level's depth is set against its mean over eight O, or two atoms of that metal, drawn at random from the perfect cell, and the difference is added to the initial-state shift. A defect's cell is aligned with the perfect one on the levels of the half of the atoms that lie furthest from the defect. The atoms described are any hydroxyl's O, the nearest metal to any H on metal and, where electrons are trapped, the nearby metal or pair of metals whose spheres gain most s electrons in r²SCAN. Beside an H, those must also match the metals that hold the electrons in our DFT code. If that leaves no O or no metal, the most changed one is added, which is that within 4 Å whose 1s level the defect moves most, up or down. In, Ga and Zn count as bonded to O within 2.65, 2.35 and 2.5 Å, and to H within 2.45, 2.2 and 2.25, and H to O within 1.3. An initial-state shift can have the wrong sign beside a defect: in our first 450 or so defects, r²SCAN's hole added 0.4 to 1.0 eV at a hydroxyl, and took 0.3 to 1.0 eV from a metal with trapped electrons, 0.2 ± 0.1 from a hydride's metal and 0.1 ± 0.2 from an O beside a vacancy. Beside a charged defect that was alone, with no free carriers, the shifts would be roughly 0.2 eV higher for each positive charge and lower for each negative one, which can be 100% of them, and that isn't added. The few drawn atoms leave the zero of the shifts with a hole unsure by about 0.04 eV, or 8% of a shift of 0.5 eV. In five defects' cells, a cutoff of 600 eV or four k-points moved r²SCAN's shifts by at most 0.01 eV, or 2% of their mean size. Between gases, such shifts were within about 5% of those of PySCF with all electrons, though each metal had only two or three gases. No larger cell was tried, and no second code has repeated a film. Against hydroxyls' measured O 1s shifts in eight crystalline hydroxides and oxyhydroxides, r²SCAN's were 14% (0.16 eV) off on average, mostly too small, which passes our bar of 25%. LAK's and HSE06's were 12% off. In amorphous InGaZnO₄, ZnGa₂O₄ and ZnAl₂O₄, seven separations of O 1s from a metal's line, less the same in that metal's own oxide, were 92% (0.23 eV) off in r²SCAN, which misses that bar, though the sources themselves scatter by 0.1 to 0.3 eV. The shifts of metal–metal bonds in GaSe and InSe had the right sign and were 33% too small, but are too few for a test. No shift at a vacancy or a hydride was checked."], "members": [{"member": "cell 1, site 116, Ga 15 (3 O)", "note": "Its form leaves a lasting rearrangement of the film. Its form is of a sort that in HSE06 is almost never as stable as charge +1, except in Ga-rich films with no In.", "r²SCAN": -0.41, "LAK": -0.42, "HSE06": -0.43}, {"member": "cell 1, site 145, Ga 39 (3 O)", "note": "Its form lies over another that a wider search found at its site. Its form is of a sort that in HSE06 is almost never as stable as charge +1, except in Ga-rich films with no In.", "r²SCAN": -0.73, "LAK": -0.8, "HSE06": -0.8}, {"member": "cell 1, site 87, Ga 29 (3 O)", "note": "Its form lies over another that a wider search found at its site. Its form is of a sort that in HSE06 is almost never as stable as charge +1, except in Ga-rich films with no In.", "r²SCAN": 0.08, "LAK": 0.09, "HSE06": 0.08}, {"member": "cell 2, site 142, Ga 22 (3 O)", "note": "Its form is of a sort that in HSE06 is almost never as stable as charge +1, except in Ga-rich films with no In.", "r²SCAN": -0.41, "LAK": -0.45, "HSE06": -0.45}, {"member": "cell 2, site 142, Ga 42 (3 O)", "note": "Its form is of a sort that in HSE06 is almost never as stable as charge +1, except in Ga-rich films with no In.", "r²SCAN": -0.3, "LAK": -0.34, "HSE06": -0.35}, {"member": "cell 2, site 167, Ga 21 (3 O)", "note": "Its form leaves a lasting rearrangement of the film. Its form is of a sort that in HSE06 is almost never as stable as charge +1, except in Ga-rich films with no In.", "r²SCAN": -0.4, "LAK": -0.47, "HSE06": -0.43}, {"member": "cell 2, site 85, Ga 26 (3 O)", "note": "Its form is shallow in r²SCAN, and may ionise in a larger cell. Its form lies over another that a wider search found at its site. Its form is of a sort that in HSE06 is almost never as stable as charge +1, except in Ga-rich films with no In.", "r²SCAN": -0.81, "LAK": -0.85, "HSE06": -0.89}, {"member": "cell 3, site 119, Ga 46 (3 O)", "note": "Its form is of a sort that in HSE06 is almost never as stable as charge +1, except in Ga-rich films with no In. Its form relaxes to another structure in HSE06.", "r²SCAN": -0.49, "LAK": -0.49, "HSE06": -0.52}, {"member": "cell 3, site 142, Ga 34 (3 O)", "note": "Its form is shallow in r²SCAN, and may ionise in a larger cell. Its form lies over another that a wider search found at its site. Its form is of a sort that in HSE06 is almost never as stable as charge +1, except in Ga-rich films with no In.", "r²SCAN": -1.29, "LAK": -1.36, "HSE06": -1.42}, {"member": "cell 3, site 156, Ga 24 (3 O)", "note": "Its form is of a sort that in HSE06 is almost never as stable as charge +1, except in Ga-rich films with no In.", "r²SCAN": -0.57, "LAK": -0.6, "HSE06": -0.63}, {"member": "cell 3, site 156, Ga 32 (3 O)", "note": "Its form is of a sort that in HSE06 is almost never as stable as charge +1, except in Ga-rich films with no In.", "r²SCAN": -0.95, "LAK": -1.03, "HSE06": -1.02}, {"member": "cell 4, site 157, Ga 13 (3 O)", "note": "Its form is of a sort that in HSE06 is almost never as stable as charge +1, except in Ga-rich films with no In.", "r²SCAN": -0.62, "LAK": -0.67, "HSE06": -0.64}, {"member": "cell 5, site 165, Ga 27 (3 O)", "note": "Its form leaves a lasting rearrangement of the film. Its form is of a sort that in HSE06 is almost never as stable as charge +1, except in Ga-rich films with no In.", "r²SCAN": -0.45, "LAK": -0.45, "HSE06": -0.51}, {"member": "cell 5, site 78, Ga 28 (3 O)", "note": "Its form is shallow in r²SCAN, and may ionise in a larger cell. Its form is of a sort that in HSE06 is almost never as stable as charge +1, except in Ga-rich films with no In.", "r²SCAN": -0.56, "LAK": -0.53, "HSE06": -0.6}, {"member": "cell 6, site 134, Ga 16 (3 O)", "note": "Its form is shallow in r²SCAN, and may ionise in a larger cell. Its form is of a sort that in HSE06 is almost never as stable as charge +1, except in Ga-rich films with no In.", "r²SCAN": -0.9, "LAK": -0.93, "HSE06": -0.95}, {"member": "cell 6, site 142, Ga 30 (3 O)", "note": "Its form is of a sort that in HSE06 is almost never as stable as charge +1, except in Ga-rich films with no In.", "r²SCAN": -0.34, "LAK": -0.32, "HSE06": -0.34}, {"member": "cell 7, site 104, Ga 32 (3 O and 1 H)", "note": "Its form lies over another that a wider search found at its site. Its form is of a sort that in HSE06 is almost never as stable as charge +1, except in Ga-rich films with no In.", "r²SCAN": -0.56, "LAK": -0.58, "HSE06": -0.59}, {"member": "cell 7, site 104, Ga 37 (3 O)", "note": "Its form lies over another that a wider search found at its site. Its form is of a sort that in HSE06 is almost never as stable as charge +1, except in Ga-rich films with no In.", "r²SCAN": -0.45, "LAK": -0.45, "HSE06": -0.49}, {"member": "cell 8, site 108, Ga 46 (3 O)", "note": "Its form lies over another that a wider search found at its site. Its form is of a sort that in HSE06 is almost never as stable as charge +1, except in Ga-rich films with no In.", "r²SCAN": -0.66, "LAK": -0.71, "HSE06": -0.68}, {"member": "cell 8, site 108, from a later search, Ga 28 (3 O)", "note": "Its form is of a sort that in HSE06 is almost never as stable as charge +1, except in Ga-rich films with no In.", "r²SCAN": -0.3, "LAK": -0.29, "HSE06": -0.31}, {"member": "cell 8, site 142, Ga 41 (3 O)", "note": "Its form is of a sort that in HSE06 is almost never as stable as charge +1, except in Ga-rich films with no In.", "r²SCAN": -0.42, "LAK": -0.45, "HSE06": -0.43}, {"member": "cell 8, site 142, Ga 42 (3 O)", "note": "Its form is of a sort that in HSE06 is almost never as stable as charge +1, except in Ga-rich films with no In.", "r²SCAN": 0.04, "LAK": 0.04, "HSE06": 0.05}], "agreement": {"margin": 0.05, "all methods": {"on_each_member's_sign": {"agree": 21, "disagree": 0, "too_close_to_tell": 1}, "on_each_pair's_order": {"agree": 196, "disagree": 0, "too_close_to_tell": 35}}, "LAK against r²SCAN": {"on_each_member's_sign": {"agree": 21, "disagree": 0, "too_close_to_tell": 1}, "on_each_pair's_order": {"agree": 199, "disagree": 0, "too_close_to_tell": 32}, "mean_difference": -0.0255, "mean_absolute_difference_as_percent_of_the_mean_size": 6.0, "mean_absolute_difference_in_changes_between_members_as_percent_of_their_mean_size": 11.1}, "HSE06 against r²SCAN": {"on_each_member's_sign": {"agree": 21, "disagree": 0, "too_close_to_tell": 1}, "on_each_pair's_order": {"agree": 201, "disagree": 0, "too_close_to_tell": 30}, "mean_difference": -0.0386, "mean_absolute_difference_as_percent_of_the_mean_size": 7.4, "mean_absolute_difference_in_changes_between_members_as_percent_of_their_mean_size": 10.6}}}, {"quantity": "the Ga 2p shift of the nearest metal to an H on metal at charge −1 (with two electrons trapped on metals), with the hole, in eV", "methods_and_checks": ["Plane-wave PAW DFT in VASP 6.6.1, with the potentials In_d, Ga_d_GW, Zn, O and H, at 450 eV, in a periodic amorphous cell of about 72 metal atoms, made self-consistent at the one k-point (¼, ¼, ¼). Each run begins with a rough one in PBEsol, which in a charged cell gives a BRMIX warning, as it starts from neutral atoms. Every run is a single point at a structure that r²SCAN relaxed in our DFT code, in a cell that a learned potential had quenched. A defect's structure is a minimum from a search about one site. It needn't be the lowest there, nor its charge the stable one. The cell has one defect for about 100 O, and a uniform background cancels any charge. Its O are matched to the perfect film's by the least movement, which also names any vacant site, and a distance from the defect is from the nearest of that site and its H. r²SCAN and LAK are meta-GGAs, and HSE06 is a screened hybrid. A shift is a core electron's binding energy, as XPS sees it, less its element's mean in the perfect cell. An initial-state shift has no hole, and is that of the depth of r²SCAN's 1s level, for the metals too. A shift with the hole comes from the cost in total energy of taking an electron from one atom's O 1s, In 3d, Ga 2p or Zn 2p shell and out of the cell, while the valence electrons relax, without spin, and the atoms and the other core electrons are held. That cost less the 1s level's depth is set against its mean over eight O, or two atoms of that metal, drawn at random from the perfect cell, and the difference is added to the initial-state shift. A defect's cell is aligned with the perfect one on the levels of the half of the atoms that lie furthest from the defect. The atoms described are any hydroxyl's O, the nearest metal to any H on metal and, where electrons are trapped, the nearby metal or pair of metals whose spheres gain most s electrons in r²SCAN. Beside an H, those must also match the metals that hold the electrons in our DFT code. If that leaves no O or no metal, the most changed one is added, which is that within 4 Å whose 1s level the defect moves most, up or down. In, Ga and Zn count as bonded to O within 2.65, 2.35 and 2.5 Å, and to H within 2.45, 2.2 and 2.25, and H to O within 1.3. An initial-state shift can have the wrong sign beside a defect: in our first 450 or so defects, r²SCAN's hole added 0.4 to 1.0 eV at a hydroxyl, and took 0.3 to 1.0 eV from a metal with trapped electrons, 0.2 ± 0.1 from a hydride's metal and 0.1 ± 0.2 from an O beside a vacancy. Beside a charged defect that was alone, with no free carriers, the shifts would be roughly 0.2 eV higher for each positive charge and lower for each negative one, which can be 100% of them, and that isn't added. The few drawn atoms leave the zero of the shifts with a hole unsure by about 0.04 eV, or 8% of a shift of 0.5 eV. In five defects' cells, a cutoff of 600 eV or four k-points moved r²SCAN's shifts by at most 0.01 eV, or 2% of their mean size. Between gases, such shifts were within about 5% of those of PySCF with all electrons, though each metal had only two or three gases. No larger cell was tried, and no second code has repeated a film. Against hydroxyls' measured O 1s shifts in eight crystalline hydroxides and oxyhydroxides, r²SCAN's were 14% (0.16 eV) off on average, mostly too small, which passes our bar of 25%. LAK's and HSE06's were 12% off. In amorphous InGaZnO₄, ZnGa₂O₄ and ZnAl₂O₄, seven separations of O 1s from a metal's line, less the same in that metal's own oxide, were 92% (0.23 eV) off in r²SCAN, which misses that bar, though the sources themselves scatter by 0.1 to 0.3 eV. The shifts of metal–metal bonds in GaSe and InSe had the right sign and were 33% too small, but are too few for a test. No shift at a vacancy or a hydride was checked."], "members": [{"member": "cell 1, site 116, Ga 21 (3 O and 1 H)", "note": "Its form leaves a lasting rearrangement of the film. Its form is of a sort that in HSE06 is almost never as stable as charge +1, except in Ga-rich films with no In.", "r²SCAN": -0.19, "LAK": -0.19, "HSE06": -0.22}, {"member": "cell 2, site 85, Ga 14 (4 O and 1 H)", "note": "Its form is shallow in r²SCAN, and may ionise in a larger cell. Its form lies over another that a wider search found at its site. Its form is of a sort that in HSE06 is almost never as stable as charge +1, except in Ga-rich films with no In.", "r²SCAN": 0.02, "LAK": 0.03, "HSE06": 0.0}, {"member": "cell 3, site 142, Ga 28 (3 O and 1 H)", "note": "Its form is shallow in r²SCAN, and may ionise in a larger cell. Its form lies over another that a wider search found at its site. Its form is of a sort that in HSE06 is almost never as stable as charge +1, except in Ga-rich films with no In.", "r²SCAN": 0.11, "LAK": 0.06, "HSE06": 0.13}, {"member": "cell 3, site 156, Ga 13 (3 O and 1 H)", "note": "Its form is of a sort that in HSE06 is almost never as stable as charge +1, except in Ga-rich films with no In.", "r²SCAN": -0.46, "LAK": -0.5, "HSE06": -0.52}, {"member": "cell 4, site 145, Ga 46 (4 O and 1 H)", "note": "Its form is shallow in r²SCAN, and may ionise in a larger cell. Its form is of a sort that in HSE06 is almost never as stable as charge +1, except in Ga-rich films with no In.", "r²SCAN": -0.01, "LAK": -0.03, "HSE06": 0.0}, {"member": "cell 4, site 157, Ga 34 (3 O and 1 H)", "note": "Its form is of a sort that in HSE06 is almost never as stable as charge +1, except in Ga-rich films with no In.", "r²SCAN": -0.25, "LAK": -0.25, "HSE06": -0.27}, {"member": "cell 5, site 123, Ga 34 (3 O and 1 H)", "note": "Its form leaves a lasting rearrangement of the film. Its form is of a sort that in HSE06 is almost never as stable as charge +1, except in Ga-rich films with no In.", "r²SCAN": 0.1, "LAK": 0.1, "HSE06": 0.11}, {"member": "cell 5, site 165, Ga 44 (3 O and 1 H)", "note": "Its form leaves a lasting rearrangement of the film. Its form is of a sort that in HSE06 is almost never as stable as charge +1, except in Ga-rich films with no In.", "r²SCAN": -0.38, "LAK": -0.39, "HSE06": -0.43}, {"member": "cell 6, site 122, Ga 34 (3 O and 1 H)", "note": "Its form is of a sort that in HSE06 is almost never as stable as charge +1, except in Ga-rich films with no In.", "r²SCAN": 0.16, "LAK": 0.17, "HSE06": 0.19}, {"member": "cell 6, site 134, Ga 15 (3 O and 1 H)", "note": "Its form is shallow in r²SCAN, and may ionise in a larger cell. Its form is of a sort that in HSE06 is almost never as stable as charge +1, except in Ga-rich films with no In.", "r²SCAN": -0.29, "LAK": -0.32, "HSE06": -0.33}, {"member": "cell 7, site 155, Ga 31 (4 O and 1 H)", "note": "Its form is shallow in r²SCAN, and may ionise in a larger cell. Its form leaves a lasting rearrangement of the film. Its form lies over another that a wider search found at its site. Its form is of a sort that in HSE06 is almost never as stable as charge +1, except in Ga-rich films with no In.", "r²SCAN": -0.09, "LAK": -0.06, "HSE06": -0.13}, {"member": "cell 7, site 80, Ga 16 (3 O and 1 H)", "note": "Its form is of a sort that in HSE06 is almost never as stable as charge +1, except in Ga-rich films with no In.", "r²SCAN": -0.38, "LAK": -0.38, "HSE06": -0.43}, {"member": "cell 8, site 108, Ga 28 (4 O and 1 H)", "note": "Its form lies over another that a wider search found at its site. Its form is of a sort that in HSE06 is almost never as stable as charge +1, except in Ga-rich films with no In.", "r²SCAN": -0.07, "LAK": -0.05, "HSE06": -0.07}, {"member": "cell 8, site 142, Ga 16 (3 O and 1 H)", "note": "Its form is of a sort that in HSE06 is almost never as stable as charge +1, except in Ga-rich films with no In.", "r²SCAN": -0.3, "LAK": -0.33, "HSE06": -0.29}, {"member": "cell 8, site 146, Ga 15 (3 O and 1 H)", "note": "Its form is shallow in r²SCAN, and may ionise in a larger cell. Its form lies over another that a wider search found at its site. Its form is of a sort that in HSE06 is almost never as stable as charge +1, except in Ga-rich films with no In.", "r²SCAN": -0.23, "LAK": -0.24, "HSE06": -0.23}], "agreement": {"margin": 0.05, "all methods": {"on_each_member's_sign": {"agree": 12, "disagree": 0, "too_close_to_tell": 3}, "on_each_pair's_order": {"agree": 90, "disagree": 0, "too_close_to_tell": 15}}, "LAK against r²SCAN": {"on_each_member's_sign": {"agree": 12, "disagree": 0, "too_close_to_tell": 3}, "on_each_pair's_order": {"agree": 91, "disagree": 0, "too_close_to_tell": 14}, "mean_difference": -0.008, "mean_absolute_difference_as_percent_of_the_mean_size": 8.6, "mean_absolute_difference_in_changes_between_members_as_percent_of_their_mean_size": 11.1}, "HSE06 against r²SCAN": {"on_each_member's_sign": {"agree": 13, "disagree": 0, "too_close_to_tell": 2}, "on_each_pair's_order": {"agree": 94, "disagree": 0, "too_close_to_tell": 11}, "mean_difference": -0.0153, "mean_absolute_difference_as_percent_of_the_mean_size": 12.8, "mean_absolute_difference_in_changes_between_members_as_percent_of_their_mean_size": 14.5}}}, {"quantity": "the Ga 2p shift of the nearest metal to an H on metal at charge +1, with the hole, in eV", "methods_and_checks": ["Plane-wave PAW DFT in VASP 6.6.1, with the potentials In_d, Ga_d_GW, Zn, O and H, at 450 eV, in a periodic amorphous cell of about 72 metal atoms, made self-consistent at the one k-point (¼, ¼, ¼). Each run begins with a rough one in PBEsol, which in a charged cell gives a BRMIX warning, as it starts from neutral atoms. Every run is a single point at a structure that r²SCAN relaxed in our DFT code, in a cell that a learned potential had quenched. A defect's structure is a minimum from a search about one site. It needn't be the lowest there, nor its charge the stable one. The cell has one defect for about 100 O, and a uniform background cancels any charge. Its O are matched to the perfect film's by the least movement, which also names any vacant site, and a distance from the defect is from the nearest of that site and its H. r²SCAN and LAK are meta-GGAs, and HSE06 is a screened hybrid. A shift is a core electron's binding energy, as XPS sees it, less its element's mean in the perfect cell. An initial-state shift has no hole, and is that of the depth of r²SCAN's 1s level, for the metals too. A shift with the hole comes from the cost in total energy of taking an electron from one atom's O 1s, In 3d, Ga 2p or Zn 2p shell and out of the cell, while the valence electrons relax, without spin, and the atoms and the other core electrons are held. That cost less the 1s level's depth is set against its mean over eight O, or two atoms of that metal, drawn at random from the perfect cell, and the difference is added to the initial-state shift. A defect's cell is aligned with the perfect one on the levels of the half of the atoms that lie furthest from the defect. The atoms described are any hydroxyl's O, the nearest metal to any H on metal and, where electrons are trapped, the nearby metal or pair of metals whose spheres gain most s electrons in r²SCAN. Beside an H, those must also match the metals that hold the electrons in our DFT code. If that leaves no O or no metal, the most changed one is added, which is that within 4 Å whose 1s level the defect moves most, up or down. In, Ga and Zn count as bonded to O within 2.65, 2.35 and 2.5 Å, and to H within 2.45, 2.2 and 2.25, and H to O within 1.3. An initial-state shift can have the wrong sign beside a defect: in our first 450 or so defects, r²SCAN's hole added 0.4 to 1.0 eV at a hydroxyl, and took 0.3 to 1.0 eV from a metal with trapped electrons, 0.2 ± 0.1 from a hydride's metal and 0.1 ± 0.2 from an O beside a vacancy. Beside a charged defect that was alone, with no free carriers, the shifts would be roughly 0.2 eV higher for each positive charge and lower for each negative one, which can be 100% of them, and that isn't added. The few drawn atoms leave the zero of the shifts with a hole unsure by about 0.04 eV, or 8% of a shift of 0.5 eV. In five defects' cells, a cutoff of 600 eV or four k-points moved r²SCAN's shifts by at most 0.01 eV, or 2% of their mean size. Between gases, such shifts were within about 5% of those of PySCF with all electrons, though each metal had only two or three gases. No larger cell was tried, and no second code has repeated a film. Against hydroxyls' measured O 1s shifts in eight crystalline hydroxides and oxyhydroxides, r²SCAN's were 14% (0.16 eV) off on average, mostly too small, which passes our bar of 25%. LAK's and HSE06's were 12% off. In amorphous InGaZnO₄, ZnGa₂O₄ and ZnAl₂O₄, seven separations of O 1s from a metal's line, less the same in that metal's own oxide, were 92% (0.23 eV) off in r²SCAN, which misses that bar, though the sources themselves scatter by 0.1 to 0.3 eV. The shifts of metal–metal bonds in GaSe and InSe had the right sign and were 33% too small, but are too few for a test. No shift at a vacancy or a hydride was checked."], "members": [{"member": "cell 1, site 116, Ga 21 (3 O and 1 H)", "r²SCAN": 0.14, "LAK": 0.16, "HSE06": 0.13}, {"member": "cell 1, site 145, Ga 39 (3 O and 1 H)", "note": "Its form lies over another that a wider search found at its site.", "r²SCAN": -0.01, "LAK": -0.01, "HSE06": -0.03}, {"member": "cell 2, site 142, Ga 22 (3 O and 1 H)", "r²SCAN": 0.49, "LAK": 0.49, "HSE06": 0.53}, {"member": "cell 2, site 85, Ga 14 (3 O and 1 H)", "r²SCAN": 0.49, "LAK": 0.51, "HSE06": 0.5}, {"member": "cell 3, site 119, Ga 46 (4 O and 1 H)", "r²SCAN": 0.41, "LAK": 0.43, "HSE06": 0.44}, {"member": "cell 3, site 142, Ga 28 (3 O and 1 H)", "note": "Its form lies over another that a wider search found at its site.", "r²SCAN": -0.02, "LAK": -0.04, "HSE06": -0.02}, {"member": "cell 3, site 156, Ga 13 (3 O and 1 H)", "r²SCAN": 0.23, "LAK": 0.19, "HSE06": 0.25}, {"member": "cell 4, site 145, Ga 46 (4 O and 1 H)", "r²SCAN": 0.75, "LAK": 0.8, "HSE06": 0.81}, {"member": "cell 4, site 157, Ga 13 (3 O and 1 H)", "r²SCAN": 0.21, "LAK": 0.21, "HSE06": 0.24}, {"member": "cell 5, site 123, Ga 15 (4 O and 1 H)", "r²SCAN": 0.03, "LAK": 0.06, "HSE06": 0.05}, {"member": "cell 5, site 165, Ga 44 (3 O and 1 H)", "r²SCAN": 0.15, "LAK": 0.15, "HSE06": 0.18}, {"member": "cell 5, site 78, Ga 28 (3 O and 1 H)", "r²SCAN": 0.71, "LAK": 0.74, "HSE06": 0.76}, {"member": "cell 6, site 122, Ga 34 (3 O and 1 H)", "r²SCAN": 0.2, "LAK": 0.22, "HSE06": 0.24}, {"member": "cell 6, site 134, Ga 15 (3 O and 1 H)", "r²SCAN": 0.59, "LAK": 0.58, "HSE06": 0.65}, {"member": "cell 6, site 142, Ga 30 (3 O and 1 H)", "note": "Its form leaves a lasting rearrangement of the film.", "r²SCAN": 0.26, "LAK": 0.27, "HSE06": 0.28}, {"member": "cell 7, site 104, Ga 37 (3 O and 1 H)", "r²SCAN": 0.66, "LAK": 0.66, "HSE06": 0.69}, {"member": "cell 7, site 155, Ga 31 (4 O and 1 H)", "r²SCAN": 0.13, "LAK": 0.16, "HSE06": 0.12}, {"member": "cell 8, site 142, Ga 42 (3 O and 1 H)", "r²SCAN": 0.62, "LAK": 0.63, "HSE06": 0.67}], "agreement": {"margin": 0.05, "all methods": {"on_each_member's_sign": {"agree": 15, "disagree": 0, "too_close_to_tell": 3}, "on_each_pair's_order": {"agree": 129, "disagree": 0, "too_close_to_tell": 24}}, "LAK against r²SCAN": {"on_each_member's_sign": {"agree": 15, "disagree": 0, "too_close_to_tell": 3}, "on_each_pair's_order": {"agree": 130, "disagree": 0, "too_close_to_tell": 23}, "mean_difference": 0.00944, "mean_absolute_difference_as_percent_of_the_mean_size": 5.1, "mean_absolute_difference_in_changes_between_members_as_percent_of_their_mean_size": 7.9}, "HSE06 against r²SCAN": {"on_each_member's_sign": {"agree": 15, "disagree": 0, "too_close_to_tell": 3}, "on_each_pair's_order": {"agree": 134, "disagree": 0, "too_close_to_tell": 19}, "mean_difference": 0.025, "mean_absolute_difference_as_percent_of_the_mean_size": 8.7, "mean_absolute_difference_in_changes_between_members_as_percent_of_their_mean_size": 9.2}}}, {"quantity": "the In 3d shift of a metal with a share of the trapped electrons at charge −1 (with two electrons trapped on metals), with the hole, in eV", "methods_and_checks": ["Plane-wave PAW DFT in VASP 6.6.1, with the potentials In_d, Ga_d_GW, Zn, O and H, at 450 eV, in a periodic amorphous cell of about 72 metal atoms, made self-consistent at the one k-point (¼, ¼, ¼). Each run begins with a rough one in PBEsol, which in a charged cell gives a BRMIX warning, as it starts from neutral atoms. Every run is a single point at a structure that r²SCAN relaxed in our DFT code, in a cell that a learned potential had quenched. A defect's structure is a minimum from a search about one site. It needn't be the lowest there, nor its charge the stable one. The cell has one defect for about 100 O, and a uniform background cancels any charge. Its O are matched to the perfect film's by the least movement, which also names any vacant site, and a distance from the defect is from the nearest of that site and its H. r²SCAN and LAK are meta-GGAs, and HSE06 is a screened hybrid. A shift is a core electron's binding energy, as XPS sees it, less its element's mean in the perfect cell. An initial-state shift has no hole, and is that of the depth of r²SCAN's 1s level, for the metals too. A shift with the hole comes from the cost in total energy of taking an electron from one atom's O 1s, In 3d, Ga 2p or Zn 2p shell and out of the cell, while the valence electrons relax, without spin, and the atoms and the other core electrons are held. That cost less the 1s level's depth is set against its mean over eight O, or two atoms of that metal, drawn at random from the perfect cell, and the difference is added to the initial-state shift. A defect's cell is aligned with the perfect one on the levels of the half of the atoms that lie furthest from the defect. The atoms described are any hydroxyl's O, the nearest metal to any H on metal and, where electrons are trapped, the nearby metal or pair of metals whose spheres gain most s electrons in r²SCAN. Beside an H, those must also match the metals that hold the electrons in our DFT code. If that leaves no O or no metal, the most changed one is added, which is that within 4 Å whose 1s level the defect moves most, up or down. In, Ga and Zn count as bonded to O within 2.65, 2.35 and 2.5 Å, and to H within 2.45, 2.2 and 2.25, and H to O within 1.3. An initial-state shift can have the wrong sign beside a defect: in our first 450 or so defects, r²SCAN's hole added 0.4 to 1.0 eV at a hydroxyl, and took 0.3 to 1.0 eV from a metal with trapped electrons, 0.2 ± 0.1 from a hydride's metal and 0.1 ± 0.2 from an O beside a vacancy. Beside a charged defect that was alone, with no free carriers, the shifts would be roughly 0.2 eV higher for each positive charge and lower for each negative one, which can be 100% of them, and that isn't added. The few drawn atoms leave the zero of the shifts with a hole unsure by about 0.04 eV, or 8% of a shift of 0.5 eV. In five defects' cells, a cutoff of 600 eV or four k-points moved r²SCAN's shifts by at most 0.01 eV, or 2% of their mean size. Between gases, such shifts were within about 5% of those of PySCF with all electrons, though each metal had only two or three gases. No larger cell was tried, and no second code has repeated a film. Against hydroxyls' measured O 1s shifts in eight crystalline hydroxides and oxyhydroxides, r²SCAN's were 14% (0.16 eV) off on average, mostly too small, which passes our bar of 25%. LAK's and HSE06's were 12% off. In amorphous InGaZnO₄, ZnGa₂O₄ and ZnAl₂O₄, seven separations of O 1s from a metal's line, less the same in that metal's own oxide, were 92% (0.23 eV) off in r²SCAN, which misses that bar, though the sources themselves scatter by 0.1 to 0.3 eV. The shifts of metal–metal bonds in GaSe and InSe had the right sign and were 33% too small, but are too few for a test. No shift at a vacancy or a hydride was checked."], "members": [{"member": "cell 1, site 116, In 5 (4 O)", "note": "Its form leaves a lasting rearrangement of the film. Its form is of a sort that in HSE06 is almost never as stable as charge +1, except in Ga-rich films with no In.", "r²SCAN": -0.32, "LAK": -0.28, "HSE06": -0.38}, {"member": "cell 1, site 145, In 3 (4 O)", "note": "Its form lies over another that a wider search found at its site. Its form is of a sort that in HSE06 is almost never as stable as charge +1, except in Ga-rich films with no In.", "r²SCAN": -0.51, "LAK": -0.5, "HSE06": -0.59}, {"member": "cell 1, site 87, from a later search, In 8 (4 O)", "note": "Its form is of a sort that in HSE06 is almost never as stable as charge +1, except in Ga-rich films with no In.", "r²SCAN": -0.35, "LAK": -0.35, "HSE06": -0.4}, {"member": "cell 1, site 87, from a later search, In 9 (3 O)", "note": "Its form is of a sort that in HSE06 is almost never as stable as charge +1, except in Ga-rich films with no In.", "r²SCAN": -0.47, "LAK": -0.44, "HSE06": -0.51}, {"member": "cell 2, site 167, In 4 (3 O)", "note": "Its form leaves a lasting rearrangement of the film. Its form is of a sort that in HSE06 is almost never as stable as charge +1, except in Ga-rich films with no In.", "r²SCAN": -0.18, "LAK": -0.16, "HSE06": -0.2}, {"member": "cell 4, site 126, In 10 (4 O)", "note": "Its form is shallow in r²SCAN, and may ionise in a larger cell. Its form is of a sort that in HSE06 is almost never as stable as charge +1, except in Ga-rich films with no In.", "r²SCAN": -0.79, "LAK": -0.78, "HSE06": -0.9}, {"member": "cell 4, site 145, In 1 (3 O)", "note": "Its form is shallow in r²SCAN, and may ionise in a larger cell. Its form is of a sort that in HSE06 is almost never as stable as charge +1, except in Ga-rich films with no In.", "r²SCAN": -1.0, "LAK": -0.95, "HSE06": -1.1}, {"member": "cell 4, site 157, In 10 (4 O)", "note": "Its form is of a sort that in HSE06 is almost never as stable as charge +1, except in Ga-rich films with no In.", "r²SCAN": -0.23, "LAK": -0.22, "HSE06": -0.26}, {"member": "cell 5, site 123, In 3 (3 O)", "note": "Its form leaves a lasting rearrangement of the film. Its form is of a sort that in HSE06 is almost never as stable as charge +1, except in Ga-rich films with no In.", "r²SCAN": -0.28, "LAK": -0.3, "HSE06": -0.32}, {"member": "cell 7, site 155, In 11 (4 O)", "note": "Its form is shallow in r²SCAN, and may ionise in a larger cell. Its form leaves a lasting rearrangement of the film. Its form lies over another that a wider search found at its site. Its form is of a sort that in HSE06 is almost never as stable as charge +1, except in Ga-rich films with no In.", "r²SCAN": -0.77, "LAK": -0.7, "HSE06": -0.92}, {"member": "cell 7, site 80, In 6 (4 O)", "note": "Its form is of a sort that in HSE06 is almost never as stable as charge +1, except in Ga-rich films with no In.", "r²SCAN": -0.31, "LAK": -0.32, "HSE06": -0.34}, {"member": "cell 7, site 80, In 8 (4 O)", "note": "Its form is of a sort that in HSE06 is almost never as stable as charge +1, except in Ga-rich films with no In.", "r²SCAN": -0.37, "LAK": -0.34, "HSE06": -0.41}, {"member": "cell 8, site 146, In 11 (3 O)", "note": "Its form is shallow in r²SCAN, and may ionise in a larger cell. Its form lies over another that a wider search found at its site. Its form is of a sort that in HSE06 is almost never as stable as charge +1, except in Ga-rich films with no In.", "r²SCAN": -0.89, "LAK": -0.91, "HSE06": -0.99}], "agreement": {"margin": 0.05, "all methods": {"on_each_member's_sign": {"agree": 13, "disagree": 0}, "on_each_pair's_order": {"agree": 63, "disagree": 0, "too_close_to_tell": 15}}, "LAK against r²SCAN": {"on_each_member's_sign": {"agree": 13, "disagree": 0}, "on_each_pair's_order": {"agree": 63, "disagree": 0, "too_close_to_tell": 15}, "mean_difference": 0.0169, "mean_absolute_difference_as_percent_of_the_mean_size": 4.9, "mean_absolute_difference_in_changes_between_members_as_percent_of_their_mean_size": 10.1}, "HSE06 against r²SCAN": {"on_each_member's_sign": {"agree": 13, "disagree": 0}, "on_each_pair's_order": {"agree": 67, "disagree": 0, "too_close_to_tell": 11}, "mean_difference": -0.0654, "mean_absolute_difference_as_percent_of_the_mean_size": 13.1, "mean_absolute_difference_in_changes_between_members_as_percent_of_their_mean_size": 14.3}}}, {"quantity": "the O 1s shift of the most changed O within 4 Å at charge +1, with the hole, in eV", "methods_and_checks": ["Plane-wave PAW DFT in VASP 6.6.1, with the potentials In_d, Ga_d_GW, Zn, O and H, at 450 eV, in a periodic amorphous cell of about 72 metal atoms, made self-consistent at the one k-point (¼, ¼, ¼). Each run begins with a rough one in PBEsol, which in a charged cell gives a BRMIX warning, as it starts from neutral atoms. Every run is a single point at a structure that r²SCAN relaxed in our DFT code, in a cell that a learned potential had quenched. A defect's structure is a minimum from a search about one site. It needn't be the lowest there, nor its charge the stable one. The cell has one defect for about 100 O, and a uniform background cancels any charge. Its O are matched to the perfect film's by the least movement, which also names any vacant site, and a distance from the defect is from the nearest of that site and its H. r²SCAN and LAK are meta-GGAs, and HSE06 is a screened hybrid. A shift is a core electron's binding energy, as XPS sees it, less its element's mean in the perfect cell. An initial-state shift has no hole, and is that of the depth of r²SCAN's 1s level, for the metals too. A shift with the hole comes from the cost in total energy of taking an electron from one atom's O 1s, In 3d, Ga 2p or Zn 2p shell and out of the cell, while the valence electrons relax, without spin, and the atoms and the other core electrons are held. That cost less the 1s level's depth is set against its mean over eight O, or two atoms of that metal, drawn at random from the perfect cell, and the difference is added to the initial-state shift. A defect's cell is aligned with the perfect one on the levels of the half of the atoms that lie furthest from the defect. The atoms described are any hydroxyl's O, the nearest metal to any H on metal and, where electrons are trapped, the nearby metal or pair of metals whose spheres gain most s electrons in r²SCAN. Beside an H, those must also match the metals that hold the electrons in our DFT code. If that leaves no O or no metal, the most changed one is added, which is that within 4 Å whose 1s level the defect moves most, up or down. In, Ga and Zn count as bonded to O within 2.65, 2.35 and 2.5 Å, and to H within 2.45, 2.2 and 2.25, and H to O within 1.3. An initial-state shift can have the wrong sign beside a defect: in our first 450 or so defects, r²SCAN's hole added 0.4 to 1.0 eV at a hydroxyl, and took 0.3 to 1.0 eV from a metal with trapped electrons, 0.2 ± 0.1 from a hydride's metal and 0.1 ± 0.2 from an O beside a vacancy. Beside a charged defect that was alone, with no free carriers, the shifts would be roughly 0.2 eV higher for each positive charge and lower for each negative one, which can be 100% of them, and that isn't added. The few drawn atoms leave the zero of the shifts with a hole unsure by about 0.04 eV, or 8% of a shift of 0.5 eV. In five defects' cells, a cutoff of 600 eV or four k-points moved r²SCAN's shifts by at most 0.01 eV, or 2% of their mean size. Between gases, such shifts were within about 5% of those of PySCF with all electrons, though each metal had only two or three gases. No larger cell was tried, and no second code has repeated a film. Against hydroxyls' measured O 1s shifts in eight crystalline hydroxides and oxyhydroxides, r²SCAN's were 14% (0.16 eV) off on average, mostly too small, which passes our bar of 25%. LAK's and HSE06's were 12% off. In amorphous InGaZnO₄, ZnGa₂O₄ and ZnAl₂O₄, seven separations of O 1s from a metal's line, less the same in that metal's own oxide, were 92% (0.23 eV) off in r²SCAN, which misses that bar, though the sources themselves scatter by 0.1 to 0.3 eV. The shifts of metal–metal bonds in GaSe and InSe had the right sign and were 33% too small, but are too few for a test. No shift at a vacancy or a hydride was checked."], "members": [{"member": "cell 1, site 116, O 136 (In2GaZn)", "r²SCAN": -0.1, "LAK": -0.09, "HSE06": -0.1}, {"member": "cell 1, site 145, O 126 (In2Ga2)", "note": "Its form lies over another that a wider search found at its site.", "r²SCAN": 0.56, "LAK": 0.59, "HSE06": 0.6}, {"member": "cell 1, site 87, O 117 (Ga2Zn)", "r²SCAN": 0.42, "LAK": 0.43, "HSE06": 0.42}, {"member": "cell 2, site 142, O 155 (InGa2)", "r²SCAN": 0.29, "LAK": 0.31, "HSE06": 0.32}, {"member": "cell 2, site 167, O 162 (Ga3)", "r²SCAN": 1.13, "LAK": 1.15, "HSE06": 1.18}, {"member": "cell 2, site 85, O 122 (Ga2Zn2)", "r²SCAN": 0.61, "LAK": 0.6, "HSE06": 0.63}, {"member": "cell 3, site 119, O 137 (Ga3)", "r²SCAN": 0.18, "LAK": 0.19, "HSE06": 0.2}, {"member": "cell 3, site 142, O 114 (InGa2Zn)", "note": "Its form lies over another that a wider search found at its site.", "r²SCAN": 1.0, "LAK": 1.02, "HSE06": 1.04}, {"member": "cell 3, site 156, O 148 (InGa3)", "r²SCAN": 1.13, "LAK": 1.15, "HSE06": 1.19}, {"member": "cell 4, site 126, O 149 (Ga2Zn)", "r²SCAN": -0.53, "LAK": -0.57, "HSE06": -0.58}, {"member": "cell 4, site 145, O 122 (InGa2Zn)", "r²SCAN": 0.55, "LAK": 0.56, "HSE06": 0.56}, {"member": "cell 4, site 157, O 99 (Ga2Zn)", "r²SCAN": 0.19, "LAK": 0.2, "HSE06": 0.19}, {"member": "cell 5, site 123, O 118 (Ga2Zn)", "r²SCAN": 0.24, "LAK": 0.23, "HSE06": 0.26}, {"member": "cell 5, site 165, O 140 (Ga2)", "r²SCAN": 0.22, "LAK": 0.27, "HSE06": 0.28}, {"member": "cell 5, site 78, O 166 (Zn4)", "r²SCAN": -0.19, "LAK": -0.25, "HSE06": -0.2}, {"member": "cell 6, site 122, O 135 (InGa2Zn)", "r²SCAN": -0.23, "LAK": -0.23, "HSE06": -0.22}, {"member": "cell 6, site 134, O 75 (InGaZn)", "r²SCAN": 0.01, "LAK": 0.0, "HSE06": 0.01}, {"member": "cell 6, site 142, O 153 (Ga2Zn)", "note": "Its form leaves a lasting rearrangement of the film.", "r²SCAN": 0.05, "LAK": 0.07, "HSE06": 0.04}, {"member": "cell 7, site 104, O 121 (Ga3)", "r²SCAN": 0.66, "LAK": 0.66, "HSE06": 0.68}, {"member": "cell 7, site 155, O 79 (Ga2Zn)", "r²SCAN": 0.42, "LAK": 0.43, "HSE06": 0.43}, {"member": "cell 7, site 80, O 104 (InGa2)", "r²SCAN": 0.42, "LAK": 0.46, "HSE06": 0.44}, {"member": "cell 8, site 108, O 125 (Ga2Zn2)", "r²SCAN": 0.87, "LAK": 0.88, "HSE06": 0.9}, {"member": "cell 8, site 142, O 143 (GaZn2)", "r²SCAN": -0.88, "LAK": -0.87, "HSE06": -0.9}, {"member": "cell 8, site 146, O 109 (InGa2)", "r²SCAN": 0.64, "LAK": 0.68, "HSE06": 0.72}], "agreement": {"margin": 0.05, "all methods": {"on_each_member's_sign": {"agree": 22, "disagree": 0, "too_close_to_tell": 2}, "on_each_pair's_order": {"agree": 256, "disagree": 0, "too_close_to_tell": 20}}, "LAK against r²SCAN": {"on_each_member's_sign": {"agree": 22, "disagree": 0, "too_close_to_tell": 2}, "on_each_pair's_order": {"agree": 256, "disagree": 0, "too_close_to_tell": 20}, "mean_difference": 0.00875, "mean_absolute_difference_as_percent_of_the_mean_size": 4.1, "mean_absolute_difference_in_changes_between_members_as_percent_of_their_mean_size": 4.4}, "HSE06 against r²SCAN": {"on_each_member's_sign": {"agree": 22, "disagree": 0, "too_close_to_tell": 2}, "on_each_pair's_order": {"agree": 258, "disagree": 0, "too_close_to_tell": 18}, "mean_difference": 0.0179, "mean_absolute_difference_as_percent_of_the_mean_size": 5.3, "mean_absolute_difference_in_changes_between_members_as_percent_of_their_mean_size": 5.7}}}, {"quantity": "the O 1s shift of the most changed O within 4 Å at charge −1 (with two electrons trapped on metals), with the hole, in eV", "methods_and_checks": ["Plane-wave PAW DFT in VASP 6.6.1, with the potentials In_d, Ga_d_GW, Zn, O and H, at 450 eV, in a periodic amorphous cell of about 72 metal atoms, made self-consistent at the one k-point (¼, ¼, ¼). Each run begins with a rough one in PBEsol, which in a charged cell gives a BRMIX warning, as it starts from neutral atoms. Every run is a single point at a structure that r²SCAN relaxed in our DFT code, in a cell that a learned potential had quenched. A defect's structure is a minimum from a search about one site. It needn't be the lowest there, nor its charge the stable one. The cell has one defect for about 100 O, and a uniform background cancels any charge. Its O are matched to the perfect film's by the least movement, which also names any vacant site, and a distance from the defect is from the nearest of that site and its H. r²SCAN and LAK are meta-GGAs, and HSE06 is a screened hybrid. A shift is a core electron's binding energy, as XPS sees it, less its element's mean in the perfect cell. An initial-state shift has no hole, and is that of the depth of r²SCAN's 1s level, for the metals too. A shift with the hole comes from the cost in total energy of taking an electron from one atom's O 1s, In 3d, Ga 2p or Zn 2p shell and out of the cell, while the valence electrons relax, without spin, and the atoms and the other core electrons are held. That cost less the 1s level's depth is set against its mean over eight O, or two atoms of that metal, drawn at random from the perfect cell, and the difference is added to the initial-state shift. A defect's cell is aligned with the perfect one on the levels of the half of the atoms that lie furthest from the defect. The atoms described are any hydroxyl's O, the nearest metal to any H on metal and, where electrons are trapped, the nearby metal or pair of metals whose spheres gain most s electrons in r²SCAN. Beside an H, those must also match the metals that hold the electrons in our DFT code. If that leaves no O or no metal, the most changed one is added, which is that within 4 Å whose 1s level the defect moves most, up or down. In, Ga and Zn count as bonded to O within 2.65, 2.35 and 2.5 Å, and to H within 2.45, 2.2 and 2.25, and H to O within 1.3. An initial-state shift can have the wrong sign beside a defect: in our first 450 or so defects, r²SCAN's hole added 0.4 to 1.0 eV at a hydroxyl, and took 0.3 to 1.0 eV from a metal with trapped electrons, 0.2 ± 0.1 from a hydride's metal and 0.1 ± 0.2 from an O beside a vacancy. Beside a charged defect that was alone, with no free carriers, the shifts would be roughly 0.2 eV higher for each positive charge and lower for each negative one, which can be 100% of them, and that isn't added. The few drawn atoms leave the zero of the shifts with a hole unsure by about 0.04 eV, or 8% of a shift of 0.5 eV. In five defects' cells, a cutoff of 600 eV or four k-points moved r²SCAN's shifts by at most 0.01 eV, or 2% of their mean size. Between gases, such shifts were within about 5% of those of PySCF with all electrons, though each metal had only two or three gases. No larger cell was tried, and no second code has repeated a film. Against hydroxyls' measured O 1s shifts in eight crystalline hydroxides and oxyhydroxides, r²SCAN's were 14% (0.16 eV) off on average, mostly too small, which passes our bar of 25%. LAK's and HSE06's were 12% off. In amorphous InGaZnO₄, ZnGa₂O₄ and ZnAl₂O₄, seven separations of O 1s from a metal's line, less the same in that metal's own oxide, were 92% (0.23 eV) off in r²SCAN, which misses that bar, though the sources themselves scatter by 0.1 to 0.3 eV. The shifts of metal–metal bonds in GaSe and InSe had the right sign and were 33% too small, but are too few for a test. No shift at a vacancy or a hydride was checked."], "members": [{"member": "cell 1, site 116, O 91 (InGaZn)", "note": "Its form leaves a lasting rearrangement of the film. Its form is of a sort that in HSE06 is almost never as stable as charge +1, except in Ga-rich films with no In.", "r²SCAN": -0.72, "LAK": -0.74, "HSE06": -0.76}, {"member": "cell 1, site 145, O 78 (InGa2)", "note": "Its form lies over another that a wider search found at its site. Its form is of a sort that in HSE06 is almost never as stable as charge +1, except in Ga-rich films with no In.", "r²SCAN": -0.14, "LAK": -0.14, "HSE06": -0.14}, {"member": "cell 1, site 87, O 153 (In2GaZn)", "note": "Its form lies over another that a wider search found at its site. Its form is of a sort that in HSE06 is almost never as stable as charge +1, except in Ga-rich films with no In.", "r²SCAN": -1.09, "LAK": -1.11, "HSE06": -1.11}, {"member": "cell 1, site 87, from a later search, O 106 (InGa2)", "note": "Its form is of a sort that in HSE06 is almost never as stable as charge +1, except in Ga-rich films with no In.", "r²SCAN": -0.49, "LAK": -0.49, "HSE06": -0.5}, {"member": "cell 2, site 142, O 128 (In2GaZn)", "note": "Its form is of a sort that in HSE06 is almost never as stable as charge +1, except in Ga-rich films with no In.", "r²SCAN": -0.63, "LAK": -0.63, "HSE06": -0.64}, {"member": "cell 2, site 167, O 128 (InGaZn)", "note": "Its form leaves a lasting rearrangement of the film. Its form is of a sort that in HSE06 is almost never as stable as charge +1, except in Ga-rich films with no In.", "r²SCAN": -0.63, "LAK": -0.63, "HSE06": -0.67}, {"member": "cell 2, site 85, O 118 (Ga3Zn)", "note": "Its form is shallow in r²SCAN, and may ionise in a larger cell. Its form lies over another that a wider search found at its site. Its form is of a sort that in HSE06 is almost never as stable as charge +1, except in Ga-rich films with no In.", "r²SCAN": -0.03, "LAK": -0.04, "HSE06": -0.05}, {"member": "cell 3, site 119, O 137 (Ga2)", "note": "Its form is of a sort that in HSE06 is almost never as stable as charge +1, except in Ga-rich films with no In. Its form relaxes to another structure in HSE06.", "r²SCAN": -0.66, "LAK": -0.64, "HSE06": -0.68}, {"member": "cell 3, site 142, O 115 (In3Ga)", "note": "Its form is shallow in r²SCAN, and may ionise in a larger cell. Its form lies over another that a wider search found at its site. Its form is of a sort that in HSE06 is almost never as stable as charge +1, except in Ga-rich films with no In.", "r²SCAN": 0.36, "LAK": 0.39, "HSE06": 0.41}, {"member": "cell 3, site 156, O 148 (InGa2)", "note": "Its form is of a sort that in HSE06 is almost never as stable as charge +1, except in Ga-rich films with no In.", "r²SCAN": -0.25, "LAK": -0.28, "HSE06": -0.26}, {"member": "cell 4, site 126, O 93 (In2Ga2)", "note": "Its form is shallow in r²SCAN, and may ionise in a larger cell. Its form is of a sort that in HSE06 is almost never as stable as charge +1, except in Ga-rich films with no In.", "r²SCAN": -1.13, "LAK": -1.19, "HSE06": -1.21}, {"member": "cell 4, site 145, O 112 (Ga2Zn)", "note": "Its form is shallow in r²SCAN, and may ionise in a larger cell. Its form is of a sort that in HSE06 is almost never as stable as charge +1, except in Ga-rich films with no In.", "r²SCAN": 0.07, "LAK": 0.05, "HSE06": 0.02}, {"member": "cell 4, site 157, O 119 (Ga2Zn)", "note": "Its form is of a sort that in HSE06 is almost never as stable as charge +1, except in Ga-rich films with no In.", "r²SCAN": -0.48, "LAK": -0.53, "HSE06": -0.51}, {"member": "cell 5, site 123, O 74 (Ga2Zn)", "note": "Its form leaves a lasting rearrangement of the film. Its form is of a sort that in HSE06 is almost never as stable as charge +1, except in Ga-rich films with no In.", "r²SCAN": -0.49, "LAK": -0.51, "HSE06": -0.49}, {"member": "cell 5, site 165, O 140 (Ga2Zn)", "note": "Its form leaves a lasting rearrangement of the film. Its form is of a sort that in HSE06 is almost never as stable as charge +1, except in Ga-rich films with no In.", "r²SCAN": 0.18, "LAK": 0.19, "HSE06": 0.2}, {"member": "cell 5, site 78, O 157 (Ga2Zn2)", "note": "Its form is shallow in r²SCAN, and may ionise in a larger cell. Its form is of a sort that in HSE06 is almost never as stable as charge +1, except in Ga-rich films with no In.", "r²SCAN": 0.09, "LAK": 0.07, "HSE06": 0.08}, {"member": "cell 6, site 122, O 94 (InGaZn2)", "note": "Its form is of a sort that in HSE06 is almost never as stable as charge +1, except in Ga-rich films with no In.", "r²SCAN": -0.91, "LAK": -0.95, "HSE06": -0.95}, {"member": "cell 6, site 134, O 93 (In2Ga2)", "note": "Its form is shallow in r²SCAN, and may ionise in a larger cell. Its form is of a sort that in HSE06 is almost never as stable as charge +1, except in Ga-rich films with no In.", "r²SCAN": -0.35, "LAK": -0.38, "HSE06": -0.38}, {"member": "cell 6, site 142, O 111 (Ga2Zn)", "note": "Its form is of a sort that in HSE06 is almost never as stable as charge +1, except in Ga-rich films with no In.", "r²SCAN": -0.76, "LAK": -0.78, "HSE06": -0.81}, {"member": "cell 7, site 104, O 116 (GaZn2)", "note": "Its form lies over another that a wider search found at its site. Its form is of a sort that in HSE06 is almost never as stable as charge +1, except in Ga-rich films with no In.", "r²SCAN": -0.47, "LAK": -0.49, "HSE06": -0.51}, {"member": "cell 7, site 155, O 79 (Ga2Zn)", "note": "Its form is shallow in r²SCAN, and may ionise in a larger cell. Its form leaves a lasting rearrangement of the film. Its form lies over another that a wider search found at its site. Its form is of a sort that in HSE06 is almost never as stable as charge +1, except in Ga-rich films with no In.", "r²SCAN": 0.42, "LAK": 0.41, "HSE06": 0.38}, {"member": "cell 7, site 80, O 123 (InGaZn2)", "note": "Its form is of a sort that in HSE06 is almost never as stable as charge +1, except in Ga-rich films with no In.", "r²SCAN": -0.08, "LAK": -0.11, "HSE06": -0.13}, {"member": "cell 8, site 108, O 149 (GaZn2)", "note": "Its form lies over another that a wider search found at its site. Its form is of a sort that in HSE06 is almost never as stable as charge +1, except in Ga-rich films with no In.", "r²SCAN": -0.73, "LAK": -0.76, "HSE06": -0.76}, {"member": "cell 8, site 108, from a later search, O 160 (GaZn2)", "note": "Its form is of a sort that in HSE06 is almost never as stable as charge +1, except in Ga-rich films with no In.", "r²SCAN": -0.76, "LAK": -0.8, "HSE06": -0.8}, {"member": "cell 8, site 142, O 140 (Ga2Zn)", "note": "Its form is of a sort that in HSE06 is almost never as stable as charge +1, except in Ga-rich films with no In.", "r²SCAN": -0.56, "LAK": -0.55, "HSE06": -0.56}, {"member": "cell 8, site 146, O 136 (InGaZn)", "note": "Its form is shallow in r²SCAN, and may ionise in a larger cell. Its form lies over another that a wider search found at its site. Its form is of a sort that in HSE06 is almost never as stable as charge +1, except in Ga-rich films with no In.", "r²SCAN": -0.39, "LAK": -0.38, "HSE06": -0.38}], "agreement": {"margin": 0.05, "all methods": {"on_each_member's_sign": {"agree": 24, "disagree": 0, "too_close_to_tell": 2}, "on_each_pair's_order": {"agree": 301, "disagree": 0, "too_close_to_tell": 24}}, "LAK against r²SCAN": {"on_each_member's_sign": {"agree": 24, "disagree": 0, "too_close_to_tell": 2}, "on_each_pair's_order": {"agree": 302, "disagree": 0, "too_close_to_tell": 23}, "mean_difference": -0.015, "mean_absolute_difference_as_percent_of_the_mean_size": 4.3, "mean_absolute_difference_in_changes_between_members_as_percent_of_their_mean_size": 5.1}, "HSE06 against r²SCAN": {"on_each_member's_sign": {"agree": 24, "disagree": 0, "too_close_to_tell": 2}, "on_each_pair's_order": {"agree": 302, "disagree": 0, "too_close_to_tell": 23}, "mean_difference": -0.0223, "mean_absolute_difference_as_percent_of_the_mean_size": 5.7, "mean_absolute_difference_in_changes_between_members_as_percent_of_their_mean_size": 6.2}}}, {"quantity": "the Zn 2p shift of the nearest metal to an H on metal at charge −1 (with two electrons trapped on metals), with the hole, in eV", "methods_and_checks": ["Plane-wave PAW DFT in VASP 6.6.1, with the potentials In_d, Ga_d_GW, Zn, O and H, at 450 eV, in a periodic amorphous cell of about 72 metal atoms, made self-consistent at the one k-point (¼, ¼, ¼). Each run begins with a rough one in PBEsol, which in a charged cell gives a BRMIX warning, as it starts from neutral atoms. Every run is a single point at a structure that r²SCAN relaxed in our DFT code, in a cell that a learned potential had quenched. A defect's structure is a minimum from a search about one site. It needn't be the lowest there, nor its charge the stable one. The cell has one defect for about 100 O, and a uniform background cancels any charge. Its O are matched to the perfect film's by the least movement, which also names any vacant site, and a distance from the defect is from the nearest of that site and its H. r²SCAN and LAK are meta-GGAs, and HSE06 is a screened hybrid. A shift is a core electron's binding energy, as XPS sees it, less its element's mean in the perfect cell. An initial-state shift has no hole, and is that of the depth of r²SCAN's 1s level, for the metals too. A shift with the hole comes from the cost in total energy of taking an electron from one atom's O 1s, In 3d, Ga 2p or Zn 2p shell and out of the cell, while the valence electrons relax, without spin, and the atoms and the other core electrons are held. That cost less the 1s level's depth is set against its mean over eight O, or two atoms of that metal, drawn at random from the perfect cell, and the difference is added to the initial-state shift. A defect's cell is aligned with the perfect one on the levels of the half of the atoms that lie furthest from the defect. The atoms described are any hydroxyl's O, the nearest metal to any H on metal and, where electrons are trapped, the nearby metal or pair of metals whose spheres gain most s electrons in r²SCAN. Beside an H, those must also match the metals that hold the electrons in our DFT code. If that leaves no O or no metal, the most changed one is added, which is that within 4 Å whose 1s level the defect moves most, up or down. In, Ga and Zn count as bonded to O within 2.65, 2.35 and 2.5 Å, and to H within 2.45, 2.2 and 2.25, and H to O within 1.3. An initial-state shift can have the wrong sign beside a defect: in our first 450 or so defects, r²SCAN's hole added 0.4 to 1.0 eV at a hydroxyl, and took 0.3 to 1.0 eV from a metal with trapped electrons, 0.2 ± 0.1 from a hydride's metal and 0.1 ± 0.2 from an O beside a vacancy. Beside a charged defect that was alone, with no free carriers, the shifts would be roughly 0.2 eV higher for each positive charge and lower for each negative one, which can be 100% of them, and that isn't added. The few drawn atoms leave the zero of the shifts with a hole unsure by about 0.04 eV, or 8% of a shift of 0.5 eV. In five defects' cells, a cutoff of 600 eV or four k-points moved r²SCAN's shifts by at most 0.01 eV, or 2% of their mean size. Between gases, such shifts were within about 5% of those of PySCF with all electrons, though each metal had only two or three gases. No larger cell was tried, and no second code has repeated a film. Against hydroxyls' measured O 1s shifts in eight crystalline hydroxides and oxyhydroxides, r²SCAN's were 14% (0.16 eV) off on average, mostly too small, which passes our bar of 25%. LAK's and HSE06's were 12% off. In amorphous InGaZnO₄, ZnGa₂O₄ and ZnAl₂O₄, seven separations of O 1s from a metal's line, less the same in that metal's own oxide, were 92% (0.23 eV) off in r²SCAN, which misses that bar, though the sources themselves scatter by 0.1 to 0.3 eV. The shifts of metal–metal bonds in GaSe and InSe had the right sign and were 33% too small, but are too few for a test. No shift at a vacancy or a hydride was checked."], "members": [{"member": "cell 1, site 145, Zn 52 (3 O and 1 H)", "note": "Its form lies over another that a wider search found at its site. Its form is of a sort that in HSE06 is almost never as stable as charge +1, except in Ga-rich films with no In.", "r²SCAN": 0.07, "LAK": 0.05, "HSE06": 0.05}, {"member": "cell 2, site 142, Zn 67 (4 O and 1 H)", "note": "Its form is of a sort that in HSE06 is almost never as stable as charge +1, except in Ga-rich films with no In.", "r²SCAN": 0.09, "LAK": 0.06, "HSE06": 0.1}, {"member": "cell 2, site 167, Zn 64 (3 O and 1 H)", "note": "Its form leaves a lasting rearrangement of the film. Its form is of a sort that in HSE06 is almost never as stable as charge +1, except in Ga-rich films with no In.", "r²SCAN": 0.2, "LAK": 0.16, "HSE06": 0.19}, {"member": "cell 3, site 119, Zn 57 (3 O and 1 H)", "note": "Its form is of a sort that in HSE06 is almost never as stable as charge +1, except in Ga-rich films with no In. Its form relaxes to another structure in HSE06.", "r²SCAN": -0.29, "LAK": -0.33, "HSE06": -0.32}, {"member": "cell 4, site 126, Zn 67 (3 O and 1 H)", "note": "Its form is shallow in r²SCAN, and may ionise in a larger cell. Its form is of a sort that in HSE06 is almost never as stable as charge +1, except in Ga-rich films with no In.", "r²SCAN": 0.09, "LAK": 0.07, "HSE06": 0.08}, {"member": "cell 5, site 78, Zn 61 (3 O and 1 H)", "note": "Its form is shallow in r²SCAN, and may ionise in a larger cell. Its form is of a sort that in HSE06 is almost never as stable as charge +1, except in Ga-rich films with no In.", "r²SCAN": -0.33, "LAK": -0.45, "HSE06": -0.38}, {"member": "cell 6, site 142, Zn 49 (3 O and 1 H)", "note": "Its form is of a sort that in HSE06 is almost never as stable as charge +1, except in Ga-rich films with no In.", "r²SCAN": -0.06, "LAK": -0.07, "HSE06": -0.13}, {"member": "cell 7, site 104, Zn 56 (3 O and 1 H)", "note": "Its form lies over another that a wider search found at its site. Its form is of a sort that in HSE06 is almost never as stable as charge +1, except in Ga-rich films with no In.", "r²SCAN": -0.26, "LAK": -0.27, "HSE06": -0.28}, {"member": "cell 8, site 108, from a later search, Zn 60 (2 O and 1 H)", "note": "Its form is of a sort that in HSE06 is almost never as stable as charge +1, except in Ga-rich films with no In.", "r²SCAN": 0.44, "LAK": 0.38, "HSE06": 0.41}], "agreement": {"margin": 0.05, "all methods": {"on_each_member's_sign": {"agree": 8, "disagree": 0, "too_close_to_tell": 1}, "on_each_pair's_order": {"agree": 31, "disagree": 0, "too_close_to_tell": 5}}, "LAK against r²SCAN": {"on_each_member's_sign": {"agree": 8, "disagree": 0, "too_close_to_tell": 1}, "on_each_pair's_order": {"agree": 31, "disagree": 0, "too_close_to_tell": 5}, "mean_difference": -0.0389, "mean_absolute_difference_as_percent_of_the_mean_size": 19.1, "mean_absolute_difference_in_changes_between_members_as_percent_of_their_mean_size": 12.0}, "HSE06 against r²SCAN": {"on_each_member's_sign": {"agree": 8, "disagree": 0, "too_close_to_tell": 1}, "on_each_pair's_order": {"agree": 31, "disagree": 0, "too_close_to_tell": 5}, "mean_difference": -0.0256, "mean_absolute_difference_as_percent_of_the_mean_size": 13.7, "mean_absolute_difference_in_changes_between_members_as_percent_of_their_mean_size": 9.1}}}, {"quantity": "the In 3d shift of the nearest metal to an H on metal at charge −1 (with two electrons trapped on metals), with the hole, in eV", "methods_and_checks": ["Plane-wave PAW DFT in VASP 6.6.1, with the potentials In_d, Ga_d_GW, Zn, O and H, at 450 eV, in a periodic amorphous cell of about 72 metal atoms, made self-consistent at the one k-point (¼, ¼, ¼). Each run begins with a rough one in PBEsol, which in a charged cell gives a BRMIX warning, as it starts from neutral atoms. Every run is a single point at a structure that r²SCAN relaxed in our DFT code, in a cell that a learned potential had quenched. A defect's structure is a minimum from a search about one site. It needn't be the lowest there, nor its charge the stable one. The cell has one defect for about 100 O, and a uniform background cancels any charge. Its O are matched to the perfect film's by the least movement, which also names any vacant site, and a distance from the defect is from the nearest of that site and its H. r²SCAN and LAK are meta-GGAs, and HSE06 is a screened hybrid. A shift is a core electron's binding energy, as XPS sees it, less its element's mean in the perfect cell. An initial-state shift has no hole, and is that of the depth of r²SCAN's 1s level, for the metals too. A shift with the hole comes from the cost in total energy of taking an electron from one atom's O 1s, In 3d, Ga 2p or Zn 2p shell and out of the cell, while the valence electrons relax, without spin, and the atoms and the other core electrons are held. That cost less the 1s level's depth is set against its mean over eight O, or two atoms of that metal, drawn at random from the perfect cell, and the difference is added to the initial-state shift. A defect's cell is aligned with the perfect one on the levels of the half of the atoms that lie furthest from the defect. The atoms described are any hydroxyl's O, the nearest metal to any H on metal and, where electrons are trapped, the nearby metal or pair of metals whose spheres gain most s electrons in r²SCAN. Beside an H, those must also match the metals that hold the electrons in our DFT code. If that leaves no O or no metal, the most changed one is added, which is that within 4 Å whose 1s level the defect moves most, up or down. In, Ga and Zn count as bonded to O within 2.65, 2.35 and 2.5 Å, and to H within 2.45, 2.2 and 2.25, and H to O within 1.3. An initial-state shift can have the wrong sign beside a defect: in our first 450 or so defects, r²SCAN's hole added 0.4 to 1.0 eV at a hydroxyl, and took 0.3 to 1.0 eV from a metal with trapped electrons, 0.2 ± 0.1 from a hydride's metal and 0.1 ± 0.2 from an O beside a vacancy. Beside a charged defect that was alone, with no free carriers, the shifts would be roughly 0.2 eV higher for each positive charge and lower for each negative one, which can be 100% of them, and that isn't added. The few drawn atoms leave the zero of the shifts with a hole unsure by about 0.04 eV, or 8% of a shift of 0.5 eV. In five defects' cells, a cutoff of 600 eV or four k-points moved r²SCAN's shifts by at most 0.01 eV, or 2% of their mean size. Between gases, such shifts were within about 5% of those of PySCF with all electrons, though each metal had only two or three gases. No larger cell was tried, and no second code has repeated a film. Against hydroxyls' measured O 1s shifts in eight crystalline hydroxides and oxyhydroxides, r²SCAN's were 14% (0.16 eV) off on average, mostly too small, which passes our bar of 25%. LAK's and HSE06's were 12% off. In amorphous InGaZnO₄, ZnGa₂O₄ and ZnAl₂O₄, seven separations of O 1s from a metal's line, less the same in that metal's own oxide, were 92% (0.23 eV) off in r²SCAN, which misses that bar, though the sources themselves scatter by 0.1 to 0.3 eV. The shifts of metal–metal bonds in GaSe and InSe had the right sign and were 33% too small, but are too few for a test. No shift at a vacancy or a hydride was checked."], "members": [{"member": "cell 1, site 87, In 9 (3 O and 1 H)", "note": "Its form lies over another that a wider search found at its site. Its form is of a sort that in HSE06 is almost never as stable as charge +1, except in Ga-rich films with no In.", "r²SCAN": 0.16, "LAK": 0.19, "HSE06": 0.15}, {"member": "cell 1, site 87, from a later search, In 3 (4 O and 1 H)", "note": "Its form is of a sort that in HSE06 is almost never as stable as charge +1, except in Ga-rich films with no In.", "r²SCAN": -0.27, "LAK": -0.25, "HSE06": -0.29}], "agreement": {"margin": 0.05, "all methods": {"on_each_member's_sign": {"agree": 2, "disagree": 0}, "on_each_pair's_order": {"agree": 1, "disagree": 0}}, "LAK against r²SCAN": {"on_each_member's_sign": {"agree": 2, "disagree": 0}, "on_each_pair's_order": {"agree": 1, "disagree": 0}, "mean_difference": 0.025, "mean_absolute_difference_as_percent_of_the_mean_size": 11.6, "mean_absolute_difference_in_changes_between_members_as_percent_of_their_mean_size": 2.3}, "HSE06 against r²SCAN": {"on_each_member's_sign": {"agree": 2, "disagree": 0}, "on_each_pair's_order": {"agree": 1, "disagree": 0}, "mean_difference": -0.015, "mean_absolute_difference_as_percent_of_the_mean_size": 7.0, "mean_absolute_difference_in_changes_between_members_as_percent_of_their_mean_size": 2.3}}}, {"quantity": "the In 3d shift of the nearest metal to an H on metal at charge +1, with the hole, in eV", "methods_and_checks": ["Plane-wave PAW DFT in VASP 6.6.1, with the potentials In_d, Ga_d_GW, Zn, O and H, at 450 eV, in a periodic amorphous cell of about 72 metal atoms, made self-consistent at the one k-point (¼, ¼, ¼). Each run begins with a rough one in PBEsol, which in a charged cell gives a BRMIX warning, as it starts from neutral atoms. Every run is a single point at a structure that r²SCAN relaxed in our DFT code, in a cell that a learned potential had quenched. A defect's structure is a minimum from a search about one site. It needn't be the lowest there, nor its charge the stable one. The cell has one defect for about 100 O, and a uniform background cancels any charge. Its O are matched to the perfect film's by the least movement, which also names any vacant site, and a distance from the defect is from the nearest of that site and its H. r²SCAN and LAK are meta-GGAs, and HSE06 is a screened hybrid. A shift is a core electron's binding energy, as XPS sees it, less its element's mean in the perfect cell. An initial-state shift has no hole, and is that of the depth of r²SCAN's 1s level, for the metals too. A shift with the hole comes from the cost in total energy of taking an electron from one atom's O 1s, In 3d, Ga 2p or Zn 2p shell and out of the cell, while the valence electrons relax, without spin, and the atoms and the other core electrons are held. That cost less the 1s level's depth is set against its mean over eight O, or two atoms of that metal, drawn at random from the perfect cell, and the difference is added to the initial-state shift. A defect's cell is aligned with the perfect one on the levels of the half of the atoms that lie furthest from the defect. The atoms described are any hydroxyl's O, the nearest metal to any H on metal and, where electrons are trapped, the nearby metal or pair of metals whose spheres gain most s electrons in r²SCAN. Beside an H, those must also match the metals that hold the electrons in our DFT code. If that leaves no O or no metal, the most changed one is added, which is that within 4 Å whose 1s level the defect moves most, up or down. In, Ga and Zn count as bonded to O within 2.65, 2.35 and 2.5 Å, and to H within 2.45, 2.2 and 2.25, and H to O within 1.3. An initial-state shift can have the wrong sign beside a defect: in our first 450 or so defects, r²SCAN's hole added 0.4 to 1.0 eV at a hydroxyl, and took 0.3 to 1.0 eV from a metal with trapped electrons, 0.2 ± 0.1 from a hydride's metal and 0.1 ± 0.2 from an O beside a vacancy. Beside a charged defect that was alone, with no free carriers, the shifts would be roughly 0.2 eV higher for each positive charge and lower for each negative one, which can be 100% of them, and that isn't added. The few drawn atoms leave the zero of the shifts with a hole unsure by about 0.04 eV, or 8% of a shift of 0.5 eV. In five defects' cells, a cutoff of 600 eV or four k-points moved r²SCAN's shifts by at most 0.01 eV, or 2% of their mean size. Between gases, such shifts were within about 5% of those of PySCF with all electrons, though each metal had only two or three gases. No larger cell was tried, and no second code has repeated a film. Against hydroxyls' measured O 1s shifts in eight crystalline hydroxides and oxyhydroxides, r²SCAN's were 14% (0.16 eV) off on average, mostly too small, which passes our bar of 25%. LAK's and HSE06's were 12% off. In amorphous InGaZnO₄, ZnGa₂O₄ and ZnAl₂O₄, seven separations of O 1s from a metal's line, less the same in that metal's own oxide, were 92% (0.23 eV) off in r²SCAN, which misses that bar, though the sources themselves scatter by 0.1 to 0.3 eV. The shifts of metal–metal bonds in GaSe and InSe had the right sign and were 33% too small, but are too few for a test. No shift at a vacancy or a hydride was checked."], "members": [{"member": "cell 1, site 87, In 9 (3 O and 1 H)", "r²SCAN": 0.47, "LAK": 0.5, "HSE06": 0.49}, {"member": "cell 7, site 80, In 8 (5 O and 1 H)", "r²SCAN": 0.3, "LAK": 0.33, "HSE06": 0.3}], "agreement": {"margin": 0.05, "all methods": {"on_each_member's_sign": {"agree": 2, "disagree": 0}, "on_each_pair's_order": {"agree": 1, "disagree": 0}}, "LAK against r²SCAN": {"on_each_member's_sign": {"agree": 2, "disagree": 0}, "on_each_pair's_order": {"agree": 1, "disagree": 0}, "mean_difference": 0.03, "mean_absolute_difference_as_percent_of_the_mean_size": 7.8, "mean_absolute_difference_in_changes_between_members_as_percent_of_their_mean_size": 0.0}, "HSE06 against r²SCAN": {"on_each_member's_sign": {"agree": 2, "disagree": 0}, "on_each_pair's_order": {"agree": 1, "disagree": 0}, "mean_difference": 0.01, "mean_absolute_difference_as_percent_of_the_mean_size": 2.6, "mean_absolute_difference_in_changes_between_members_as_percent_of_their_mean_size": 11.8}}}, {"quantity": "the Zn 2p shift of a metal with a share of the trapped electrons at charge −1 (with two electrons trapped on metals), with the hole, in eV", "methods_and_checks": ["Plane-wave PAW DFT in VASP 6.6.1, with the potentials In_d, Ga_d_GW, Zn, O and H, at 450 eV, in a periodic amorphous cell of about 72 metal atoms, made self-consistent at the one k-point (¼, ¼, ¼). Each run begins with a rough one in PBEsol, which in a charged cell gives a BRMIX warning, as it starts from neutral atoms. Every run is a single point at a structure that r²SCAN relaxed in our DFT code, in a cell that a learned potential had quenched. A defect's structure is a minimum from a search about one site. It needn't be the lowest there, nor its charge the stable one. The cell has one defect for about 100 O, and a uniform background cancels any charge. Its O are matched to the perfect film's by the least movement, which also names any vacant site, and a distance from the defect is from the nearest of that site and its H. r²SCAN and LAK are meta-GGAs, and HSE06 is a screened hybrid. A shift is a core electron's binding energy, as XPS sees it, less its element's mean in the perfect cell. An initial-state shift has no hole, and is that of the depth of r²SCAN's 1s level, for the metals too. A shift with the hole comes from the cost in total energy of taking an electron from one atom's O 1s, In 3d, Ga 2p or Zn 2p shell and out of the cell, while the valence electrons relax, without spin, and the atoms and the other core electrons are held. That cost less the 1s level's depth is set against its mean over eight O, or two atoms of that metal, drawn at random from the perfect cell, and the difference is added to the initial-state shift. A defect's cell is aligned with the perfect one on the levels of the half of the atoms that lie furthest from the defect. The atoms described are any hydroxyl's O, the nearest metal to any H on metal and, where electrons are trapped, the nearby metal or pair of metals whose spheres gain most s electrons in r²SCAN. Beside an H, those must also match the metals that hold the electrons in our DFT code. If that leaves no O or no metal, the most changed one is added, which is that within 4 Å whose 1s level the defect moves most, up or down. In, Ga and Zn count as bonded to O within 2.65, 2.35 and 2.5 Å, and to H within 2.45, 2.2 and 2.25, and H to O within 1.3. An initial-state shift can have the wrong sign beside a defect: in our first 450 or so defects, r²SCAN's hole added 0.4 to 1.0 eV at a hydroxyl, and took 0.3 to 1.0 eV from a metal with trapped electrons, 0.2 ± 0.1 from a hydride's metal and 0.1 ± 0.2 from an O beside a vacancy. Beside a charged defect that was alone, with no free carriers, the shifts would be roughly 0.2 eV higher for each positive charge and lower for each negative one, which can be 100% of them, and that isn't added. The few drawn atoms leave the zero of the shifts with a hole unsure by about 0.04 eV, or 8% of a shift of 0.5 eV. In five defects' cells, a cutoff of 600 eV or four k-points moved r²SCAN's shifts by at most 0.01 eV, or 2% of their mean size. Between gases, such shifts were within about 5% of those of PySCF with all electrons, though each metal had only two or three gases. No larger cell was tried, and no second code has repeated a film. Against hydroxyls' measured O 1s shifts in eight crystalline hydroxides and oxyhydroxides, r²SCAN's were 14% (0.16 eV) off on average, mostly too small, which passes our bar of 25%. LAK's and HSE06's were 12% off. In amorphous InGaZnO₄, ZnGa₂O₄ and ZnAl₂O₄, seven separations of O 1s from a metal's line, less the same in that metal's own oxide, were 92% (0.23 eV) off in r²SCAN, which misses that bar, though the sources themselves scatter by 0.1 to 0.3 eV. The shifts of metal–metal bonds in GaSe and InSe had the right sign and were 33% too small, but are too few for a test. No shift at a vacancy or a hydride was checked."], "members": [{"member": "cell 1, site 87, Zn 69 (3 O)", "note": "Its form lies over another that a wider search found at its site. Its form is of a sort that in HSE06 is almost never as stable as charge +1, except in Ga-rich films with no In.", "r²SCAN": 0.25, "LAK": 0.19, "HSE06": 0.21}, {"member": "cell 2, site 85, Zn 69 (3 O)", "note": "Its form is shallow in r²SCAN, and may ionise in a larger cell. Its form lies over another that a wider search found at its site. Its form is of a sort that in HSE06 is almost never as stable as charge +1, except in Ga-rich films with no In.", "r²SCAN": -0.52, "LAK": -0.61, "HSE06": -0.61}, {"member": "cell 3, site 142, Zn 71 (3 O)", "note": "Its form is shallow in r²SCAN, and may ionise in a larger cell. Its form lies over another that a wider search found at its site. Its form is of a sort that in HSE06 is almost never as stable as charge +1, except in Ga-rich films with no In.", "r²SCAN": -0.83, "LAK": -0.91, "HSE06": -0.98}, {"member": "cell 4, site 126, Zn 71 (3 O)", "note": "Its form is shallow in r²SCAN, and may ionise in a larger cell. Its form is of a sort that in HSE06 is almost never as stable as charge +1, except in Ga-rich films with no In.", "r²SCAN": -0.36, "LAK": -0.44, "HSE06": -0.43}, {"member": "cell 5, site 165, Zn 58 (2 O)", "note": "Its form leaves a lasting rearrangement of the film. Its form is of a sort that in HSE06 is almost never as stable as charge +1, except in Ga-rich films with no In.", "r²SCAN": 0.38, "LAK": 0.27, "HSE06": 0.35}, {"member": "cell 6, site 122, Zn 60 (2 O)", "note": "Its form is of a sort that in HSE06 is almost never as stable as charge +1, except in Ga-rich films with no In.", "r²SCAN": 0.41, "LAK": 0.38, "HSE06": 0.34}, {"member": "cell 6, site 122, Zn 61 (3 O)", "note": "Its form is of a sort that in HSE06 is almost never as stable as charge +1, except in Ga-rich films with no In.", "r²SCAN": -0.26, "LAK": -0.31, "HSE06": -0.34}, {"member": "cell 6, site 134, Zn 53 (3 O)", "note": "Its form is shallow in r²SCAN, and may ionise in a larger cell. Its form is of a sort that in HSE06 is almost never as stable as charge +1, except in Ga-rich films with no In.", "r²SCAN": -0.41, "LAK": -0.46, "HSE06": -0.52}, {"member": "cell 8, site 108, Zn 60 (2 O)", "note": "Its form lies over another that a wider search found at its site. Its form is of a sort that in HSE06 is almost never as stable as charge +1, except in Ga-rich films with no In.", "r²SCAN": 0.33, "LAK": 0.27, "HSE06": 0.3}, {"member": "cell 8, site 108, from a later search, Zn 71 (3 O)", "note": "Its form is of a sort that in HSE06 is almost never as stable as charge +1, except in Ga-rich films with no In.", "r²SCAN": 0.04, "LAK": -0.02, "HSE06": -0.01}, {"member": "cell 8, site 146, Zn 48 (3 O)", "note": "Its form is shallow in r²SCAN, and may ionise in a larger cell. Its form lies over another that a wider search found at its site. Its form is of a sort that in HSE06 is almost never as stable as charge +1, except in Ga-rich films with no In.", "r²SCAN": -0.61, "LAK": -0.73, "HSE06": -0.7}], "agreement": {"margin": 0.05, "all methods": {"on_each_member's_sign": {"agree": 10, "disagree": 0, "too_close_to_tell": 1}, "on_each_pair's_order": {"agree": 51, "disagree": 0, "too_close_to_tell": 4}}, "LAK against r²SCAN": {"on_each_member's_sign": {"agree": 10, "disagree": 0, "too_close_to_tell": 1}, "on_each_pair's_order": {"agree": 52, "disagree": 0, "too_close_to_tell": 3}, "mean_difference": -0.0718, "mean_absolute_difference_as_percent_of_the_mean_size": 18.0, "mean_absolute_difference_in_changes_between_members_as_percent_of_their_mean_size": 6.0}, "HSE06 against r²SCAN": {"on_each_member's_sign": {"agree": 10, "disagree": 0, "too_close_to_tell": 1}, "on_each_pair's_order": {"agree": 51, "disagree": 0, "too_close_to_tell": 4}, "mean_difference": -0.0736, "mean_absolute_difference_as_percent_of_the_mean_size": 18.4, "mean_absolute_difference_in_changes_between_members_as_percent_of_their_mean_size": 8.0}}}, {"quantity": "the Zn 2p shift of the nearest metal to an H on metal at charge +1, with the hole, in eV", "methods_and_checks": ["Plane-wave PAW DFT in VASP 6.6.1, with the potentials In_d, Ga_d_GW, Zn, O and H, at 450 eV, in a periodic amorphous cell of about 72 metal atoms, made self-consistent at the one k-point (¼, ¼, ¼). Each run begins with a rough one in PBEsol, which in a charged cell gives a BRMIX warning, as it starts from neutral atoms. Every run is a single point at a structure that r²SCAN relaxed in our DFT code, in a cell that a learned potential had quenched. A defect's structure is a minimum from a search about one site. It needn't be the lowest there, nor its charge the stable one. The cell has one defect for about 100 O, and a uniform background cancels any charge. Its O are matched to the perfect film's by the least movement, which also names any vacant site, and a distance from the defect is from the nearest of that site and its H. r²SCAN and LAK are meta-GGAs, and HSE06 is a screened hybrid. A shift is a core electron's binding energy, as XPS sees it, less its element's mean in the perfect cell. An initial-state shift has no hole, and is that of the depth of r²SCAN's 1s level, for the metals too. A shift with the hole comes from the cost in total energy of taking an electron from one atom's O 1s, In 3d, Ga 2p or Zn 2p shell and out of the cell, while the valence electrons relax, without spin, and the atoms and the other core electrons are held. That cost less the 1s level's depth is set against its mean over eight O, or two atoms of that metal, drawn at random from the perfect cell, and the difference is added to the initial-state shift. A defect's cell is aligned with the perfect one on the levels of the half of the atoms that lie furthest from the defect. The atoms described are any hydroxyl's O, the nearest metal to any H on metal and, where electrons are trapped, the nearby metal or pair of metals whose spheres gain most s electrons in r²SCAN. Beside an H, those must also match the metals that hold the electrons in our DFT code. If that leaves no O or no metal, the most changed one is added, which is that within 4 Å whose 1s level the defect moves most, up or down. In, Ga and Zn count as bonded to O within 2.65, 2.35 and 2.5 Å, and to H within 2.45, 2.2 and 2.25, and H to O within 1.3. An initial-state shift can have the wrong sign beside a defect: in our first 450 or so defects, r²SCAN's hole added 0.4 to 1.0 eV at a hydroxyl, and took 0.3 to 1.0 eV from a metal with trapped electrons, 0.2 ± 0.1 from a hydride's metal and 0.1 ± 0.2 from an O beside a vacancy. Beside a charged defect that was alone, with no free carriers, the shifts would be roughly 0.2 eV higher for each positive charge and lower for each negative one, which can be 100% of them, and that isn't added. The few drawn atoms leave the zero of the shifts with a hole unsure by about 0.04 eV, or 8% of a shift of 0.5 eV. In five defects' cells, a cutoff of 600 eV or four k-points moved r²SCAN's shifts by at most 0.01 eV, or 2% of their mean size. Between gases, such shifts were within about 5% of those of PySCF with all electrons, though each metal had only two or three gases. No larger cell was tried, and no second code has repeated a film. Against hydroxyls' measured O 1s shifts in eight crystalline hydroxides and oxyhydroxides, r²SCAN's were 14% (0.16 eV) off on average, mostly too small, which passes our bar of 25%. LAK's and HSE06's were 12% off. In amorphous InGaZnO₄, ZnGa₂O₄ and ZnAl₂O₄, seven separations of O 1s from a metal's line, less the same in that metal's own oxide, were 92% (0.23 eV) off in r²SCAN, which misses that bar, though the sources themselves scatter by 0.1 to 0.3 eV. The shifts of metal–metal bonds in GaSe and InSe had the right sign and were 33% too small, but are too few for a test. No shift at a vacancy or a hydride was checked."], "members": [{"member": "cell 2, site 167, Zn 64 (3 O and 1 H)", "r²SCAN": 0.19, "LAK": 0.16, "HSE06": 0.22}, {"member": "cell 4, site 126, Zn 67 (3 O and 1 H)", "r²SCAN": 0.31, "LAK": 0.3, "HSE06": 0.31}, {"member": "cell 8, site 108, Zn 60 (3 O and 1 H)", "r²SCAN": 0.58, "LAK": 0.54, "HSE06": 0.56}, {"member": "cell 8, site 146, Zn 48 (3 O and 1 H)", "r²SCAN": 0.37, "LAK": 0.33, "HSE06": 0.35}], "agreement": {"margin": 0.05, "all methods": {"on_each_member's_sign": {"agree": 4, "disagree": 0}, "on_each_pair's_order": {"agree": 5, "disagree": 0, "too_close_to_tell": 1}}, "LAK against r²SCAN": {"on_each_member's_sign": {"agree": 4, "disagree": 0}, "on_each_pair's_order": {"agree": 5, "disagree": 0, "too_close_to_tell": 1}, "mean_difference": -0.03, "mean_absolute_difference_as_percent_of_the_mean_size": 8.3, "mean_absolute_difference_in_changes_between_members_as_percent_of_their_mean_size": 8.1}, "HSE06 against r²SCAN": {"on_each_member's_sign": {"agree": 4, "disagree": 0}, "on_each_pair's_order": {"agree": 5, "disagree": 0, "too_close_to_tell": 1}, "mean_difference": -0.0025, "mean_absolute_difference_as_percent_of_the_mean_size": 4.8, "mean_absolute_difference_in_changes_between_members_as_percent_of_their_mean_size": 13.8}}}]}